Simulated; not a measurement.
{"material": "Ni on β-Ga₂O₃(001)", "family": "contacts to zinc oxide and gallium oxide", "design": {"semiconductor": "beta-Ga2O3", "face": "(001)", "contact": "Ni"}, "name": "Ni on β-Ga₂O₃(001)", "semiconductor": "beta-Ga2O3", "semiconductor_face": "(001)", "contact": "Ni", "contact_structure": "fcc", "contact_space_group": "Fm-3m", "spin": "collinear, started from parallel moments", "terminating_element": null, "segregated_element": null, "method": "Periodic cells of alternating semiconductor and contact, each with two interfaces and its own orientation of the contact, which takes the strain. The learned potential PET-MAD chose each cell's endings and arrangement. The DFT code then relaxed all but the semiconductor's middle in r²SCAN (PAW, 480 eV). A barrier joins r²SCAN's Fermi level to the bulk's HSE06 band edges through the electrostatic potential in that middle. It and the interface energy are means of the cell's two interfaces. The interface energy is against the bulk semiconductor and the strained contact, whose strain energy is r²SCAN's, at the chemical potentials given, which are in the middle of any range that is left free, and against the pure element for any added atoms. What any stress in that crystal adds to their difference is taken out. The comparison with measurements doesn't test that strain energy. The interface energy with no reservoir has each cell at the potentials that favour it least, of those that the two crystals allow. A relaxation has settled once its forces are under 0.12 eV/Å and the next step promises under 0.03 eV, or once they are under 0.35 eV/Å and two steps have gained under 0.03 eV.", "check_against_measurements": {"summary": "This method failed its comparison with measurements on such contacts. Against published electron barriers of 28 contacts on ZnO and β-Ga₂O₃, it was 0.57 eV off (root mean square), and 0.28 eV too low on average. The difference between two contacts was 0.75 eV off, which is worse than the 0.25 eV of predicting none, as it makes barriers vary with the metal far more than measured ones do. Compounds and interface energies are unchecked. That comparison came before the search was made to favour stoichiometric faces, and a rerun of most of its cases was still worse than predicting none. The calculated gaps of ZnO and β-Ga₂O₃ are only 2.50 and 4.19 eV, against a measured 3.35 (as quoted in Allen's thesis, University of Canterbury, 2008) and 4.88 (as quoted by Mock et al., Physical Review B 96, 245205, 2017), so hole barriers are probably too low. So these values are this method's, and aren't known to be a real contact's.", "properties": {}}, "notes": ["every interface is clean and at 0 K; the search lets the outer 3 to 4 Å of each crystal mix, which for a reactive metal can take up most or all of the contact, as that may be only 11 Å thick", "the search is short and can miss the lowest arrangement, and the barriers have no image lowering or band bending", "the k-mesh is shifted to leave out the zone's centre, so states at a band's very edge aren't sampled; a negative barrier means that the Fermi level lies in the band, and its size is rough", "in choosing the cells, any more or less O than a stoichiometric face has was priced at whichever end of the semiconductor's range of chemical potentials favours it least"], "caution": "Some of these results are doubtful; see the notes after them.", "electron_barrier_eV": 1.0, "hole_barrier_eV": 3.19, "hse06_band_gap_eV": 4.19, "interface_energy_J_per_m2": 1.97, "interface_energy_with_no_reservoir_J_per_m2": 1.97, "values_are": "means over the cells", "cells_without_a_result": 0, "barrier_standard_error_eV": 0.14, "barrier_standard_error_is": "from the 0.27 eV by which such a contact's cells usually scatter", "chemical_potentials_against_the_elements_eV": {"Ga": -2.61, "O": -1.74, "Ni": 0.0}, "cells": [{"contact_face": "(100)", "contact_strains_percent": [4.3, -1.6], "area_angstrom2": 74.5, "formula": "Ga64Ni96O96", "electron_barrier_eV": 1.01, "hole_barrier_eV": 3.18, "interface_energy_J_per_m2": 1.99, "k_mesh": [4, 4, 1], "largest_force_eV_per_angstrom": 0.083, "relaxation_settled": true, "thickest_mixed_layer_angstrom": 0.0, "contact_atoms": 96, "contact_atoms_over_3.6_angstrom_from_the_semiconductors": 64, "structure_from_the_learned_potential": {"lattice_angstrom": [[4.557, 6.128, 0.0], [-7.596, 6.128, 0.0], [-2.731, -0.905, 36.407]], "species": ["Ni", "Ni", "Ni", "Ni", "Ni", "Ni", "Ni", "Ni", "Ni", "Ni", "Ni", "Ni", "Ni", "Ni", "Ni", "Ni", "Ni", "Ni", "Ni", "Ni", "Ni", "Ni", "Ni", "Ni", "O", "O", "O", "O", "Ga", "Ga", "Ga", "Ga", "O", "O", "O", "O", "Ga", "Ga", "Ga", "Ga", "O", "O", "O", "O", "O", "O", "O", "O", "Ga", "Ga", "Ga", "Ga", "O", "O", "O", "O", "Ga", "Ga", "Ga", "Ga", "O", "O", "O", "O", "O", "O", "O", "O", "Ga", "Ga", "Ga", "Ga", "O", "O", "O", "O", "Ga", "Ga", "Ga", "Ga", "O", "O", "O", "O", "O", "O", "O", "O", "Ga", "Ga", "Ga", "Ga", "O", "O", "O", "O", "Ga", "Ga", "Ga", "Ga", "O", "O", "O", "O", "O", "O", "O", "O", "Ga", "Ga", "Ga", "Ga", "O", "O", "O", "O", "Ga", "Ga", "Ga", "Ga", "O", "O", "O", "O", "O", "O", "O", "O", "Ga", "Ga", "Ga", "Ga", "O", "O", "O", "O", "Ga", "Ga", "Ga", "Ga", "O", "O", "O", "O", "O", "O", "O", "O", "Ga", "Ga", "Ga", "Ga", "O", "O", "O", "O", "Ga", "Ga", "Ga", "Ga", "O", "O", "O", "O", "O", "O", "O", "O", "Ga", "Ga", "Ga", "Ga", "O", "O", "O", "O", "Ga", "Ga", "Ga", "Ga", "O", "O", "O", "O", "Ni", "Ni", "Ni", "Ni", "Ni", "Ni", "Ni", "Ni", "Ni", "Ni", "Ni", "Ni", "Ni", "Ni", "Ni", "Ni", "Ni", "Ni", "Ni", "Ni", "Ni", "Ni", "Ni", "Ni", "Ni", "Ni", "Ni", "Ni", "Ni", "Ni", "Ni", "Ni", "Ni", "Ni", "Ni", "Ni", "Ni", "Ni", "Ni", "Ni", "Ni", "Ni", "Ni", "Ni", "Ni", "Ni", "Ni", "Ni", "Ni", "Ni", "Ni", "Ni", "Ni", "Ni", "Ni", "Ni", "Ni", "Ni", "Ni", "Ni", "Ni", "Ni", "Ni", "Ni", "Ni", "Ni", "Ni", "Ni", "Ni", "Ni", "Ni", "Ni"], "cartesian_positions_angstrom": [[3.008, 4.299, -14.025], [-0.436, 3.784, -14.019], [1.068, 5.862, -13.999], [-0.048, 0.253, -13.989], [1.484, 2.243, -13.991], [-2.338, 5.329, -13.974], [-5.702, 4.831, -13.962], [-2.75, 8.866, -13.971], [-3.891, 3.246, -13.953], [-4.232, 6.844, -13.966], [-0.846, 7.339, -13.955], [-1.971, 1.716, -13.949], [1.318, 4.073, -12.44], [-2.154, 3.51, -12.436], [-2.904, 10.683, -12.366], [-5.946, 6.611, -12.345], [-1.031, 9.212, -12.331], [2.804, 6.068, -12.342], [-2.553, 7.12, -12.301], [0.766, 7.563, -12.206], [-0.182, 2.125, -12.208], [-0.619, 5.383, -12.198], [-4.424, 8.693, -12.185], [-3.954, 5.002, -12.087], [0.013, 6.426, -10.767], [-3.097, 6.222, -10.751], [-6.087, 6.207, -10.596], [3.012, 6.183, -10.564], [-2.955, 9.597, -10.27], [1.512, 3.457, -10.245], [0.041, 9.552, -10.23], [-1.547, 3.441, -10.231], [-0.015, 2.333, -10.074], [-4.536, 8.512, -10.057], [-1.509, 8.514, -9.806], [1.53, 8.502, -9.792], [-1.518, 6.622, -9.485], [-4.573, 6.6, -9.475], [-0.012, 0.433, -9.468], [1.525, 6.599, -9.436], [-1.501, 4.725, -8.876], [1.481, 4.672, -8.834], [-4.538, 4.692, -8.814], [-3.033, 10.791, -8.809], [-3.044, 6.764, -8.144], [0.007, 6.747, -8.112], [-6.081, 6.762, -8.105], [3.046, 6.734, -8.075], [-1.514, 10.962, -7.416], [-3.052, 4.843, -7.42], [-0.005, 4.838, -7.419], [3.048, 4.829, -7.41], [-0.01, 2.922, -7.18], [-4.56, 9.044, -7.172], [-3.034, 2.942, -7.093], [-1.512, 9.061, -7.089], [-3.036, 8.084, -6.799], [0.006, 8.082, -6.788], [-6.084, 8.087, -6.791], [-1.521, 1.952, -6.782], [-3.034, 11.329, -6.266], [-4.558, 5.229, -6.265], [1.518, 5.183, -6.275], [-1.524, 5.204, -6.281], [0.003, 7.594, -5.03], [-1.516, 1.477, -5.026], [-3.042, 7.609, -5.037], [-6.08, 7.621, -5.033], [-3.038, 10.878, -4.484], [-4.557, 4.751, -4.484], [1.519, 4.751, -4.484], [-1.519, 4.751, -4.484], [0.0, 3.757, -4.196], [-4.557, 9.885, -4.196], [-3.038, 3.757, -4.196], [-1.519, 9.885, -4.196], [0.0, 1.848, -3.866], [-4.557, 7.976, -3.866], [1.519, 7.976, -3.866], [-1.519, 7.976, -3.866], [-3.038, 12.213, -3.178], [-4.557, 6.085, -3.178], [1.519, 6.085, -3.178], [-1.519, 6.085, -3.178], [0.0, 8.141, -2.462], [-1.519, 2.013, -2.462], [-3.038, 8.141, -2.462], [-6.076, 8.141, -2.462], [0.0, 6.251, -1.775], [3.038, 6.251, -1.775], [-3.038, 6.251, -1.775], [-6.076, 6.251, -1.775], [0.0, 4.341, -1.445], [3.038, 4.341, -1.445], [-3.038, 4.341, -1.445], [-1.519, 10.469, -1.445], [0.0, 9.476, -1.156], [-1.519, 3.348, -1.156], [-3.038, 9.476, -1.156], [1.519, 3.348, -1.156], [0.0, 0.476, -0.616], [-4.557, 6.604, -0.616], [1.519, 6.604, -0.616], [-1.519, 6.604, -0.616], [0.0, 9.008, 0.616], [-1.519, 2.88, 0.616], [-3.038, 9.008, 0.616], [1.519, 2.88, 0.616], [0.0, 0.008, 1.156], [-4.557, 6.136, 1.156], [1.519, 6.136, 1.156], [-1.519, 6.136, 1.156], [0.0, 5.143, 1.445], [3.038, 5.143, 1.445], [-3.038, 5.143, 1.445], [-6.076, 5.143, 1.445], [0.0, 3.233, 1.775], [-4.557, 9.361, 1.775], [-3.038, 3.233, 1.775], [-1.519, 9.361, 1.775], [0.0, 1.343, 2.462], [-4.557, 7.471, 2.462], [1.519, 7.471, 2.462], [-1.519, 7.471, 2.462], [0.0, 9.527, 3.178], [-1.519, 3.399, 3.178], [-3.038, 9.527, 3.178], [1.519, 3.399, 3.178], [0.0, 7.636, 3.866], [-1.519, 1.509, 3.866], [-3.038, 7.636, 3.866], [-6.076, 7.636, 3.866], [0.0, 5.727, 4.196], [3.038, 5.727, 4.196], [-3.038, 5.727, 4.196], [-6.076, 5.727, 4.196], [-4.557, 4.734, 4.484], [-1.519, 4.734, 4.484], [-3.038, 10.861, 4.484], [1.519, 4.734, 4.484], [-0.003, 1.881, 5.026], [-4.56, 8.019, 5.03], [1.523, 7.992, 5.034], [-1.515, 8.005, 5.038], [-4.557, 4.257, 6.266], [-1.523, 4.284, 6.266], [-3.034, 10.409, 6.282], [1.519, 4.302, 6.275], [0.003, 1.404, 6.782], [1.528, 7.524, 6.791], [-4.562, 7.53, 6.788], [-1.52, 7.527, 6.799], [-3.044, 6.549, 7.087], [-6.08, 6.542, 7.093], [0.004, 6.567, 7.171], [3.05, 6.562, 7.179], [-0.01, 4.655, 7.41], [3.042, 4.647, 7.419], [-1.507, 10.769, 7.42], [-3.044, 4.648, 7.416], [-0.008, 2.75, 8.075], [-3.035, 2.722, 8.104], [-4.564, 8.866, 8.11], [-1.514, 8.848, 8.143], [-1.524, 4.82, 8.81], [-4.577, 4.792, 8.815], [1.557, 4.812, 8.834], [-3.058, 10.887, 8.876], [1.513, 2.885, 9.435], [-1.509, 2.922, 9.468], [0.012, 9.011, 9.476], [-3.041, 8.99, 9.485], [-6.084, 7.11, 9.794], [-3.046, 7.097, 9.803], [-0.02, 7.098, 10.06], [3.055, 7.149, 10.077], [-3.006, 12.172, 10.23], [-4.594, 6.061, 10.228], [1.529, 6.026, 10.247], [-1.6, 6.016, 10.269], [0.027, 3.298, 10.564], [-3.029, 3.271, 10.594], [-1.463, 9.39, 10.753], [-4.571, 9.187, 10.767], [-5.159, 4.482, 12.086], [-0.13, 6.918, 12.184], [-1.333, 1.23, 12.204], [-3.939, 10.225, 12.198], [-5.321, 8.043, 12.202], [-2.001, 8.488, 12.3], [-3.523, 6.398, 12.331], [0.234, 3.416, 12.34], [-3.162, 2.88, 12.343], [-1.651, 4.928, 12.366], [-6.961, 5.97, 12.435], [1.72, 5.408, 12.441], [0.451, 1.638, 13.949], [-3.712, 8.272, 13.955], [-5.225, 6.237, 13.952], [-0.324, 8.768, 13.966], [-1.807, 6.745, 13.972], [-3.413, 4.652, 13.965], [-2.22, 10.281, 13.975], [1.555, 7.24, 13.991], [-1.47, 3.102, 13.991], [1.97, 3.62, 14.0], [3.473, 5.7, 14.019], [0.03, 5.183, 14.028], [-3.184, 2.889, 15.668], [-1.268, 1.352, 15.68], [-6.944, 5.966, 15.649], [-5.076, 4.425, 15.671], [-0.133, 6.976, 15.69], [1.762, 5.432, 15.672], [-3.921, 10.039, 15.678], [-2.031, 8.503, 15.664], [-1.675, 4.918, 15.666], [0.242, 3.388, 15.674], [-5.437, 7.987, 15.67], [-3.539, 6.462, 15.657], [1.577, 7.225, 17.364], [3.484, 5.696, 17.352], [-2.216, 10.294, 17.358], [-0.327, 8.759, 17.364], [0.051, 5.179, 17.357], [1.961, 3.651, 17.357], [-3.736, 8.247, 17.357], [-1.846, 6.711, 17.362], [-1.466, 3.141, 17.364], [0.442, 1.608, 17.362], [-5.253, 6.207, 17.357], [-3.366, 4.673, 17.363], [1.772, 5.439, 19.043], [-3.924, 10.034, 19.044], [-2.037, 8.5, 19.051], [-0.135, 6.971, 19.045], [0.256, 3.401, 19.05], [-5.444, 7.996, 19.046], [-3.554, 6.46, 19.05], [-1.655, 4.928, 19.051], [-1.271, 1.354, 19.044], [-6.962, 5.948, 19.044], [-5.074, 4.412, 19.05], [-3.177, 2.883, 19.056], [1.981, 3.662, 20.742], [-3.751, 8.246, 20.75], [-1.853, 6.719, 20.737], [0.065, 5.191, 20.734], [0.439, 1.604, 20.717], [-5.258, 6.204, 20.743], [-3.37, 4.668, 20.728], [-1.455, 3.148, 20.735], [3.491, 5.69, 20.74], [-2.215, 10.282, 20.735], [-0.346, 8.741, 20.758], [1.575, 7.227, 20.727]]}, "structure_relaxed_in_r2scan": {"lattice_angstrom": [[4.557, 6.128, 0.0], [-7.596, 6.128, 0.0], [-2.748, -0.937, 36.677]], "species": ["Ni", "Ni", "Ni", "Ni", "Ni", "Ni", "Ni", "Ni", "Ni", "Ni", "Ni", "Ni", "Ni", "Ni", "Ni", "Ni", "Ni", "Ni", "Ni", "Ni", "Ni", "Ni", "Ni", "Ni", "O", "O", "O", "O", "Ga", "Ga", "Ga", "Ga", "O", "O", "O", "O", "Ga", "Ga", "Ga", "Ga", "O", "O", "O", "O", "O", "O", "O", "O", "Ga", "Ga", "Ga", "Ga", "O", "O", "O", "O", "Ga", "Ga", "Ga", "Ga", "O", "O", "O", "O", "O", "O", "O", "O", "Ga", "Ga", "Ga", "Ga", "O", "O", "O", "O", "Ga", "Ga", "Ga", "Ga", "O", "O", "O", "O", "O", "O", "O", "O", "Ga", "Ga", "Ga", "Ga", "O", "O", "O", "O", "Ga", "Ga", "Ga", "Ga", "O", "O", "O", "O", "O", "O", "O", "O", "Ga", "Ga", "Ga", "Ga", "O", "O", "O", "O", "Ga", "Ga", "Ga", "Ga", "O", "O", "O", "O", "O", "O", "O", "O", "Ga", "Ga", "Ga", "Ga", "O", "O", "O", "O", "Ga", "Ga", "Ga", "Ga", "O", "O", "O", "O", "O", "O", "O", "O", "Ga", "Ga", "Ga", "Ga", "O", "O", "O", "O", "Ga", "Ga", "Ga", "Ga", "O", "O", "O", "O", "O", "O", "O", "O", "Ga", "Ga", "Ga", "Ga", "O", "O", "O", "O", "Ga", "Ga", "Ga", "Ga", "O", "O", "O", "O", "Ni", "Ni", "Ni", "Ni", "Ni", "Ni", "Ni", "Ni", "Ni", "Ni", "Ni", "Ni", "Ni", "Ni", "Ni", "Ni", "Ni", "Ni", "Ni", "Ni", "Ni", "Ni", "Ni", "Ni", "Ni", "Ni", "Ni", "Ni", "Ni", "Ni", "Ni", "Ni", "Ni", "Ni", "Ni", "Ni", "Ni", "Ni", "Ni", "Ni", "Ni", "Ni", "Ni", "Ni", "Ni", "Ni", "Ni", "Ni", "Ni", "Ni", "Ni", "Ni", "Ni", "Ni", "Ni", "Ni", "Ni", "Ni", "Ni", "Ni", "Ni", "Ni", "Ni", "Ni", "Ni", "Ni", "Ni", "Ni", "Ni", "Ni", "Ni", "Ni"], "cartesian_positions_angstrom": [[3.012, 4.323, -14.09], [-0.432, 3.798, -14.088], [1.081, 5.879, -14.059], [-0.053, 0.252, -14.046], [1.481, 2.259, -14.052], [-2.307, 5.368, -14.038], [-5.694, 4.862, -14.037], [-2.728, 8.9, -14.039], [-3.874, 3.278, -14.026], [-4.214, 6.881, -14.02], [-0.812, 7.367, -14.015], [-1.971, 1.721, -14.003], [1.308, 4.084, -12.515], [-2.15, 3.534, -12.491], [-2.892, 10.681, -12.422], [-5.954, 6.614, -12.391], [-1.006, 9.246, -12.392], [2.801, 6.05, -12.368], [-2.52, 7.16, -12.318], [0.79, 7.588, -12.182], [-0.176, 2.17, -12.207], [-0.629, 5.387, -12.224], [-4.438, 8.718, -12.225], [-3.94, 5.033, -12.134], [-0.001, 6.409, -10.724], [-3.088, 6.246, -10.725], [-6.08, 6.25, -10.592], [3.02, 6.257, -10.568], [-2.962, 9.605, -10.277], [1.515, 3.472, -10.278], [0.004, 9.56, -10.228], [-1.55, 3.455, -10.253], [-0.012, 2.353, -10.04], [-4.533, 8.524, -10.045], [-1.525, 8.513, -9.788], [1.511, 8.499, -9.861], [-1.527, 6.62, -9.49], [-4.567, 6.62, -9.486], [-0.005, 0.457, -9.477], [1.52, 6.599, -9.447], [-1.508, 4.72, -8.851], [1.491, 4.679, -8.827], [-4.546, 4.698, -8.805], [-3.032, 10.81, -8.802], [-3.043, 6.767, -8.12], [0.002, 6.747, -8.093], [-6.078, 6.774, -8.093], [3.038, 6.75, -8.063], [-1.514, 10.983, -7.426], [-3.049, 4.856, -7.431], [-0.004, 4.847, -7.428], [3.047, 4.847, -7.427], [-0.009, 2.937, -7.143], [-4.558, 9.064, -7.141], [-3.038, 2.952, -7.089], [-1.514, 9.08, -7.064], [-3.035, 8.095, -6.803], [0.002, 8.092, -6.795], [-6.081, 8.101, -6.794], [-1.523, 1.966, -6.786], [-3.036, 11.329, -6.257], [-4.554, 5.22, -6.255], [1.519, 5.183, -6.266], [-1.524, 5.201, -6.268], [0.003, 7.615, -5.023], [-1.518, 1.497, -5.018], [-3.041, 7.627, -5.029], [-6.079, 7.638, -5.024], [-3.038, 10.878, -4.484], [-4.557, 4.751, -4.484], [1.519, 4.751, -4.484], [-1.519, 4.751, -4.484], [0.0, 3.757, -4.196], [-4.557, 9.885, -4.196], [-3.038, 3.757, -4.196], [-1.519, 9.885, -4.196], [0.0, 1.848, -3.866], [-4.557, 7.976, -3.866], [1.519, 7.976, -3.866], [-1.519, 7.976, -3.866], [-3.038, 12.213, -3.178], [-4.557, 6.085, -3.178], [1.519, 6.085, -3.178], [-1.519, 6.085, -3.178], [0.0, 8.141, -2.462], [-1.519, 2.013, -2.462], [-3.038, 8.141, -2.462], [-6.076, 8.141, -2.462], [0.0, 6.251, -1.775], [3.038, 6.251, -1.775], [-3.038, 6.251, -1.775], [-6.076, 6.251, -1.775], [0.0, 4.341, -1.445], [3.038, 4.341, -1.445], [-3.038, 4.341, -1.445], [-1.519, 10.469, -1.445], [0.0, 9.476, -1.156], [-1.519, 3.348, -1.156], [-3.038, 9.476, -1.156], [1.519, 3.348, -1.156], [0.0, 0.476, -0.616], [-4.557, 6.604, -0.616], [1.519, 6.604, -0.616], [-1.519, 6.604, -0.616], [0.0, 9.008, 0.616], [-1.519, 2.88, 0.616], [-3.038, 9.008, 0.616], [1.519, 2.88, 0.616], [0.0, 0.008, 1.156], [-4.557, 6.136, 1.156], [1.519, 6.136, 1.156], [-1.519, 6.136, 1.156], [0.0, 5.143, 1.445], [3.038, 5.143, 1.445], [-3.038, 5.143, 1.445], [-6.076, 5.143, 1.445], [0.0, 3.233, 1.775], [-4.557, 9.361, 1.775], [-3.038, 3.233, 1.775], [-1.519, 9.361, 1.775], [0.0, 1.343, 2.462], [-4.557, 7.471, 2.462], [1.519, 7.471, 2.462], [-1.519, 7.471, 2.462], [0.0, 9.527, 3.178], [-1.519, 3.399, 3.178], [-3.038, 9.527, 3.178], [1.519, 3.399, 3.178], [0.0, 7.636, 3.866], [-1.519, 1.509, 3.866], [-3.038, 7.636, 3.866], [-6.076, 7.636, 3.866], [0.0, 5.727, 4.196], [3.038, 5.727, 4.196], [-3.038, 5.727, 4.196], [-6.076, 5.727, 4.196], [-4.557, 4.734, 4.484], [-1.519, 4.734, 4.484], [-3.038, 10.861, 4.484], [1.519, 4.734, 4.484], [-0.001, 1.859, 5.019], [-4.56, 7.996, 5.024], [1.522, 7.974, 5.025], [-1.516, 7.984, 5.031], [-4.558, 4.266, 6.256], [-1.522, 4.284, 6.258], [-3.036, 10.412, 6.268], [1.52, 4.301, 6.265], [0.005, 1.391, 6.787], [1.524, 7.509, 6.794], [-4.559, 7.521, 6.796], [-1.522, 7.518, 6.806], [-3.042, 6.532, 7.064], [-6.075, 6.533, 7.091], [0.0, 6.548, 7.141], [3.048, 6.546, 7.143], [-0.007, 4.637, 7.428], [3.041, 4.636, 7.432], [-1.51, 10.757, 7.43], [-3.042, 4.63, 7.431], [-0.0, 2.733, 8.066], [-3.036, 2.708, 8.092], [-4.559, 8.862, 8.097], [-1.511, 8.847, 8.125], [-1.519, 4.805, 8.807], [-4.574, 4.786, 8.808], [1.545, 4.807, 8.833], [-3.046, 10.893, 8.856], [1.519, 2.885, 9.451], [-1.514, 2.901, 9.481], [0.014, 8.993, 9.49], [-3.029, 8.992, 9.495], [-6.067, 7.112, 9.864], [-3.031, 7.098, 9.794], [-0.022, 7.089, 10.048], [3.053, 7.133, 10.044], [-3.007, 12.157, 10.259], [-4.56, 6.051, 10.234], [1.525, 6.014, 10.284], [-1.593, 6.008, 10.283], [0.019, 3.226, 10.574], [-3.032, 3.236, 10.6], [-1.466, 9.368, 10.729], [-4.555, 9.205, 10.73], [-5.167, 4.452, 12.139], [-0.114, 6.895, 12.229], [-1.336, 1.189, 12.21], [-3.922, 10.227, 12.227], [-5.343, 8.024, 12.185], [-2.031, 8.453, 12.321], [-3.544, 6.368, 12.393], [0.245, 3.437, 12.373], [-3.156, 2.869, 12.397], [-1.659, 4.931, 12.424], [-6.958, 5.952, 12.493], [1.737, 5.403, 12.518], [0.458, 1.637, 14.004], [-3.739, 8.247, 14.015], [-5.234, 6.209, 14.025], [-0.338, 8.733, 14.021], [-1.823, 6.714, 14.04], [-3.415, 4.625, 14.037], [-2.244, 10.246, 14.038], [1.563, 7.227, 14.054], [-1.46, 3.106, 14.046], [1.964, 3.608, 14.06], [3.477, 5.689, 14.089], [0.033, 5.165, 14.091], [-3.184, 2.872, 15.75], [-1.268, 1.347, 15.767], [-6.951, 5.95, 15.742], [-5.083, 4.399, 15.754], [-0.136, 6.963, 15.776], [1.765, 5.422, 15.764], [-3.927, 10.021, 15.769], [-2.042, 8.482, 15.748], [-1.676, 4.898, 15.763], [0.239, 3.377, 15.767], [-5.45, 7.968, 15.762], [-3.548, 6.443, 15.752], [1.575, 7.213, 17.478], [3.48, 5.682, 17.478], [-2.221, 10.276, 17.476], [-0.331, 8.744, 17.477], [0.044, 5.166, 17.476], [1.96, 3.638, 17.473], [-3.744, 8.229, 17.474], [-1.847, 6.698, 17.476], [-1.466, 3.128, 17.483], [0.434, 1.592, 17.48], [-5.259, 6.188, 17.477], [-3.374, 4.66, 17.478], [1.764, 5.423, 19.191], [-3.924, 10.019, 19.196], [-2.039, 8.49, 19.197], [-0.136, 6.959, 19.194], [0.253, 3.384, 19.198], [-5.452, 7.98, 19.199], [-3.554, 6.449, 19.201], [-1.663, 4.913, 19.201], [-1.277, 1.338, 19.196], [-6.967, 5.935, 19.197], [-5.077, 4.402, 19.198], [-3.182, 2.869, 19.196], [1.973, 3.652, 20.912], [-3.75, 8.235, 20.923], [-1.848, 6.71, 20.913], [0.058, 5.174, 20.908], [0.433, 1.588, 20.899], [-5.257, 6.197, 20.928], [-3.371, 4.657, 20.907], [-1.467, 3.128, 20.911], [3.481, 5.679, 20.925], [-2.215, 10.28, 20.922], [-0.346, 8.729, 20.933], [1.566, 7.204, 20.908]]}}, {"contact_face": "(100)", "contact_strains_percent": [4.6, -1.9], "area_angstrom2": 55.9, "formula": "Ga48Ni72O72", "electron_barrier_eV": 0.92, "hole_barrier_eV": 3.26, "interface_energy_J_per_m2": 1.98, "k_mesh": [4, 4, 1], "largest_force_eV_per_angstrom": 0.126, "relaxation_settled": true, "thickest_mixed_layer_angstrom": 0.0, "contact_atoms": 72, "contact_atoms_over_3.6_angstrom_from_the_semiconductors": 46, "structure_from_the_learned_potential": {"lattice_angstrom": [[4.557, 6.128, 0.0], [-4.557, 6.128, 0.0], [2.418, 1.971, 36.406]], "species": ["Ni", "Ni", "Ni", "Ni", "Ni", "Ni", "Ni", "Ni", "Ni", "Ni", "Ni", "Ni", "Ni", "Ni", "Ni", "Ni", "Ni", "Ni", "O", "O", "O", "Ga", "Ga", "Ga", "O", "O", "O", "Ga", "Ga", "Ga", "O", "O", "O", "O", "O", "O", "Ga", "Ga", "Ga", "O", "O", "O", "Ga", "Ga", "Ga", "O", "O", "O", "O", "O", "O", "Ga", "Ga", "Ga", "O", "O", "O", "Ga", "Ga", "Ga", "O", "O", "O", "O", "O", "O", "Ga", "Ga", "Ga", "O", "O", "O", "Ga", "Ga", "Ga", "O", "O", "O", "O", "O", "O", "Ga", "Ga", "Ga", "O", "O", "O", "Ga", "Ga", "Ga", "O", "O", "O", "O", "O", "O", "Ga", "Ga", "Ga", "O", "O", "O", "Ga", "Ga", "Ga", "O", "O", "O", "O", "O", "O", "Ga", "Ga", "Ga", "O", "O", "O", "Ga", "Ga", "Ga", "O", "O", "O", "O", "O", "O", "Ga", "Ga", "Ga", "O", "O", "O", "Ga", "Ga", "Ga", "O", "O", "O", "Ni", "Ni", "Ni", "Ni", "Ni", "Ni", "Ni", "Ni", "Ni", "Ni", "Ni", "Ni", "Ni", "Ni", "Ni", "Ni", "Ni", "Ni", "Ni", "Ni", "Ni", "Ni", "Ni", "Ni", "Ni", "Ni", "Ni", "Ni", "Ni", "Ni", "Ni", "Ni", "Ni", "Ni", "Ni", "Ni", "Ni", "Ni", "Ni", "Ni", "Ni", "Ni", "Ni", "Ni", "Ni", "Ni", "Ni", "Ni", "Ni", "Ni", "Ni", "Ni", "Ni", "Ni"], "cartesian_positions_angstrom": [[1.192, 10.031, -14.018], [-1.341, 2.531, -13.999], [0.237, 4.639, -13.99], [-1.861, 5.998, -13.996], [3.734, 5.311, -13.985], [-0.342, 7.959, -13.967], [0.675, 1.18, -13.947], [1.706, 6.659, -13.945], [2.184, 3.223, -13.932], [-0.588, 9.68, -12.441], [-1.561, 4.267, -12.427], [-0.065, 6.284, -12.333], [0.429, 3.0, -12.312], [3.479, 7.034, -12.31], [-3.616, 5.424, -12.213], [1.479, 8.456, -12.2], [-2.231, 7.604, -12.188], [2.09, 4.927, -12.086], [-3.015, 6.438, -10.762], [2.965, 6.17, -10.743], [-0.023, 6.222, -10.55], [-1.468, 3.46, -10.265], [1.552, 3.422, -10.225], [-0.018, 9.556, -10.226], [1.538, 8.479, -10.069], [-0.006, 2.382, -9.831], [-1.509, 8.505, -9.798], [-0.001, 0.486, -9.494], [1.506, 6.582, -9.465], [-1.517, 6.602, -9.427], [0.026, 10.848, -8.877], [-1.553, 4.686, -8.837], [1.53, 4.678, -8.803], [3.035, 6.758, -8.145], [-3.042, 6.751, -8.113], [0.01, 6.743, -8.067], [-3.037, 4.836, -7.424], [3.029, 4.839, -7.417], [0.006, 4.838, -7.406], [1.514, 9.046, -7.184], [0.0, 2.936, -7.104], [-1.516, 9.069, -7.093], [3.036, 8.084, -6.803], [-3.037, 8.084, -6.79], [-0.0, 8.085, -6.775], [-1.524, 5.198, -6.272], [-0.002, 11.326, -6.283], [1.524, 5.221, -6.261], [3.035, 7.612, -5.041], [0.002, 7.607, -5.022], [-3.038, 7.599, -5.031], [-1.519, 4.751, -4.484], [0.0, 10.878, -4.484], [1.519, 4.751, -4.484], [-1.519, 9.885, -4.196], [0.0, 3.757, -4.196], [1.519, 9.885, -4.196], [-1.519, 7.976, -3.866], [0.0, 1.848, -3.866], [1.519, 7.976, -3.866], [-1.519, 6.085, -3.178], [0.0, 12.213, -3.178], [1.519, 6.085, -3.178], [3.038, 8.141, -2.462], [0.0, 8.141, -2.462], [-3.038, 8.141, -2.462], [3.038, 6.251, -1.775], [0.0, 6.251, -1.775], [-3.038, 6.251, -1.775], [3.038, 4.341, -1.445], [0.0, 4.341, -1.445], [-3.038, 4.341, -1.445], [-1.519, 3.348, -1.156], [0.0, 9.476, -1.156], [1.519, 3.348, -1.156], [-1.519, 6.604, -0.616], [0.0, 0.476, -0.616], [1.519, 6.604, -0.616], [-1.519, 2.88, 0.616], [0.0, 9.008, 0.616], [1.519, 2.88, 0.616], [-1.519, 6.136, 1.156], [0.0, 0.008, 1.156], [1.519, 6.136, 1.156], [3.038, 5.143, 1.445], [0.0, 5.143, 1.445], [-3.038, 5.143, 1.445], [-1.519, 9.361, 1.775], [0.0, 3.233, 1.775], [1.519, 9.361, 1.775], [-1.519, 7.471, 2.462], [0.0, 1.343, 2.462], [1.519, 7.471, 2.462], [-1.519, 3.399, 3.178], [0.0, 9.527, 3.178], [1.519, 3.399, 3.178], [3.038, 7.636, 3.866], [0.0, 7.636, 3.866], [-3.038, 7.636, 3.866], [3.038, 5.727, 4.196], [0.0, 5.727, 4.196], [-3.038, 5.727, 4.196], [-1.519, 4.734, 4.484], [0.0, 10.861, 4.484], [1.519, 4.734, 4.484], [-1.522, 8.006, 5.022], [0.004, 1.873, 5.041], [1.519, 8.014, 5.031], [-1.518, 4.288, 6.283], [0.005, 10.416, 6.272], [1.514, 4.264, 6.261], [-1.518, 7.527, 6.775], [1.518, 7.527, 6.79], [0.004, 1.4, 6.803], [-0.003, 6.543, 7.093], [3.039, 6.548, 7.102], [-3.032, 6.565, 7.182], [3.032, 4.646, 7.406], [-3.04, 4.648, 7.425], [0.009, 4.645, 7.417], [-1.53, 8.869, 8.067], [1.523, 8.86, 8.111], [0.002, 2.726, 8.143], [1.508, 4.805, 8.804], [0.033, 10.926, 8.837], [-1.544, 4.765, 8.878], [-0.003, 9.012, 9.426], [1.53, 2.901, 9.466], [-1.52, 2.87, 9.493], [-0.005, 7.108, 9.8], [3.047, 7.101, 9.827], [-3.055, 7.131, 10.072], [-1.496, 6.057, 10.225], [1.492, 6.063, 10.222], [-0.048, 12.153, 10.265], [-1.497, 9.388, 10.55], [0.071, 3.313, 10.745], [1.495, 9.173, 10.761], [0.949, 4.553, 12.084], [0.711, 7.997, 12.182], [-2.996, 7.148, 12.197], [-2.464, 4.053, 12.214], [-0.44, 2.441, 12.308], [2.609, 6.478, 12.313], [-1.453, 9.321, 12.331], [0.038, 11.338, 12.427], [-0.934, 5.923, 12.44], [0.85, 6.256, 13.932], [1.329, 2.82, 13.944], [2.359, 8.298, 13.947], [-1.181, 7.645, 13.967], [-0.7, 4.166, 13.986], [0.336, 9.607, 13.997], [2.797, 4.839, 13.992], [-0.181, 0.819, 13.999], [-2.716, 5.575, 14.019], [2.597, 6.577, 15.658], [-0.442, 2.492, 15.674], [-2.466, 3.849, 15.677], [0.058, 11.334, 15.658], [1.067, 4.53, 15.664], [-0.927, 5.908, 15.646], [-2.96, 7.276, 15.682], [0.581, 7.926, 15.677], [-1.46, 9.3, 15.674], [2.345, 8.272, 17.363], [-0.693, 4.2, 17.359], [-2.715, 5.559, 17.346], [-0.186, 0.783, 17.352], [0.826, 6.231, 17.361], [-1.196, 7.591, 17.365], [1.333, 2.838, 17.369], [0.319, 9.64, 17.359], [2.85, 4.88, 17.353], [-2.467, 3.859, 19.041], [-0.949, 5.891, 19.06], [-2.971, 7.25, 19.047], [-0.439, 2.485, 19.037], [0.575, 7.938, 19.047], [-1.451, 9.306, 19.043], [1.079, 4.54, 19.055], [0.068, 11.347, 19.045], [2.601, 6.57, 19.053], [-2.737, 5.542, 20.76], [-1.198, 7.601, 20.728], [1.336, 2.831, 20.733], [-0.704, 4.174, 20.724], [0.313, 9.652, 20.729], [2.854, 4.873, 20.747], [0.836, 6.245, 20.749], [-0.173, 0.792, 20.741], [2.354, 8.278, 20.732]]}, "structure_relaxed_in_r2scan": {"lattice_angstrom": [[4.557, 6.128, 0.0], [-4.557, 6.128, 0.0], [2.376, 1.903, 36.669]], "species": ["Ni", "Ni", "Ni", "Ni", "Ni", "Ni", "Ni", "Ni", "Ni", "Ni", "Ni", "Ni", "Ni", "Ni", "Ni", "Ni", "Ni", "Ni", "O", "O", "O", "Ga", "Ga", "Ga", "O", "O", "O", "Ga", "Ga", "Ga", "O", "O", "O", "O", "O", "O", "Ga", "Ga", "Ga", "O", "O", "O", "Ga", "Ga", "Ga", "O", "O", "O", "O", "O", "O", "Ga", "Ga", "Ga", "O", "O", "O", "Ga", "Ga", "Ga", "O", "O", "O", "O", "O", "O", "Ga", "Ga", "Ga", "O", "O", "O", "Ga", "Ga", "Ga", "O", "O", "O", "O", "O", "O", "Ga", "Ga", "Ga", "O", "O", "O", "Ga", "Ga", "Ga", "O", "O", "O", "O", "O", "O", "Ga", "Ga", "Ga", "O", "O", "O", "Ga", "Ga", "Ga", "O", "O", "O", "O", "O", "O", "Ga", "Ga", "Ga", "O", "O", "O", "Ga", "Ga", "Ga", "O", "O", "O", "O", "O", "O", "Ga", "Ga", "Ga", "O", "O", "O", "Ga", "Ga", "Ga", "O", "O", "O", "Ni", "Ni", "Ni", "Ni", "Ni", "Ni", "Ni", "Ni", "Ni", "Ni", "Ni", "Ni", "Ni", "Ni", "Ni", "Ni", "Ni", "Ni", "Ni", "Ni", "Ni", "Ni", "Ni", "Ni", "Ni", "Ni", "Ni", "Ni", "Ni", "Ni", "Ni", "Ni", "Ni", "Ni", "Ni", "Ni", "Ni", "Ni", "Ni", "Ni", "Ni", "Ni", "Ni", "Ni", "Ni", "Ni", "Ni", "Ni", "Ni", "Ni", "Ni", "Ni", "Ni", "Ni"], "cartesian_positions_angstrom": [[1.23, 10.076, -14.088], [-1.32, 2.576, -14.062], [0.251, 4.684, -14.068], [-1.825, 6.045, -14.047], [3.787, 5.373, -14.044], [-0.327, 7.992, -14.02], [0.717, 1.231, -13.996], [1.732, 6.7, -13.992], [2.208, 3.279, -14.009], [-0.566, 9.734, -12.509], [-1.54, 4.299, -12.485], [-0.072, 6.298, -12.368], [0.468, 3.059, -12.378], [3.51, 7.082, -12.33], [-3.615, 5.455, -12.25], [1.49, 8.508, -12.217], [-2.184, 7.65, -12.137], [2.113, 4.972, -12.118], [-3.027, 6.42, -10.716], [2.975, 6.214, -10.712], [-0.008, 6.269, -10.551], [-1.47, 3.468, -10.287], [1.51, 3.435, -10.219], [-0.022, 9.585, -10.265], [1.531, 8.503, -10.046], [-0.021, 2.383, -9.802], [-1.528, 8.495, -9.907], [-0.007, 0.485, -9.496], [1.51, 6.614, -9.47], [-1.518, 6.596, -9.44], [0.008, 10.842, -8.853], [-1.539, 4.69, -8.821], [1.524, 4.69, -8.792], [3.032, 6.759, -8.117], [-3.039, 6.755, -8.093], [0.004, 6.758, -8.058], [-3.037, 4.848, -7.436], [3.029, 4.851, -7.426], [0.005, 4.852, -7.417], [1.516, 9.065, -7.149], [-0.001, 2.952, -7.075], [-1.519, 9.074, -7.102], [3.037, 8.094, -6.805], [-3.039, 8.093, -6.794], [-0.001, 8.1, -6.781], [-1.524, 5.196, -6.262], [-0.001, 11.32, -6.271], [1.523, 5.217, -6.252], [3.036, 7.628, -5.031], [0.0, 7.627, -5.016], [-3.036, 7.619, -5.024], [-1.519, 4.751, -4.484], [0.0, 10.878, -4.484], [1.519, 4.751, -4.484], [-1.519, 9.885, -4.196], [0.0, 3.757, -4.196], [1.519, 9.885, -4.196], [-1.519, 7.976, -3.866], [0.0, 1.848, -3.866], [1.519, 7.976, -3.866], [-1.519, 6.085, -3.178], [0.0, 12.213, -3.178], [1.519, 6.085, -3.178], [3.038, 8.141, -2.462], [0.0, 8.141, -2.462], [-3.038, 8.141, -2.462], [3.038, 6.251, -1.775], [0.0, 6.251, -1.775], [-3.038, 6.251, -1.775], [3.038, 4.341, -1.445], [0.0, 4.341, -1.445], [-3.038, 4.341, -1.445], [-1.519, 3.348, -1.156], [0.0, 9.476, -1.156], [1.519, 3.348, -1.156], [-1.519, 6.604, -0.616], [0.0, 0.476, -0.616], [1.519, 6.604, -0.616], [-1.519, 2.88, 0.616], [0.0, 9.008, 0.616], [1.519, 2.88, 0.616], [-1.519, 6.136, 1.156], [0.0, 0.008, 1.156], [1.519, 6.136, 1.156], [3.038, 5.143, 1.445], [0.0, 5.143, 1.445], [-3.038, 5.143, 1.445], [-1.519, 9.361, 1.775], [0.0, 3.233, 1.775], [1.519, 9.361, 1.775], [-1.519, 7.471, 2.462], [0.0, 1.343, 2.462], [1.519, 7.471, 2.462], [-1.519, 3.399, 3.178], [0.0, 9.527, 3.178], [1.519, 3.399, 3.178], [3.038, 7.636, 3.866], [0.0, 7.636, 3.866], [-3.038, 7.636, 3.866], [3.038, 5.727, 4.196], [0.0, 5.727, 4.196], [-3.038, 5.727, 4.196], [-1.519, 4.734, 4.484], [0.0, 10.861, 4.484], [1.519, 4.734, 4.484], [-1.518, 7.984, 5.02], [0.003, 1.857, 5.032], [1.516, 7.993, 5.026], [-1.517, 4.296, 6.272], [0.005, 10.412, 6.26], [1.517, 4.273, 6.253], [-1.514, 7.518, 6.786], [1.519, 7.525, 6.8], [0.002, 1.391, 6.807], [0.002, 6.538, 7.101], [3.037, 6.538, 7.081], [-3.031, 6.552, 7.152], [3.038, 4.636, 7.418], [-3.04, 4.64, 7.434], [0.01, 4.635, 7.43], [-1.52, 8.861, 8.064], [1.524, 8.865, 8.1], [0.009, 2.724, 8.12], [1.521, 4.801, 8.793], [0.024, 10.92, 8.828], [-1.532, 4.777, 8.853], [0.002, 9.016, 9.445], [1.532, 2.876, 9.472], [-1.506, 2.878, 9.5], [0.012, 7.118, 9.908], [3.062, 7.108, 9.808], [-3.047, 7.115, 10.051], [-1.495, 6.03, 10.269], [1.531, 6.053, 10.224], [-0.046, 12.147, 10.291], [-1.507, 9.344, 10.554], [0.071, 3.272, 10.718], [1.513, 9.193, 10.72], [0.935, 4.518, 12.123], [0.673, 7.969, 12.143], [-3.0, 7.113, 12.22], [-2.452, 4.037, 12.252], [-0.463, 2.409, 12.335], [2.581, 6.434, 12.38], [-1.437, 9.323, 12.372], [0.032, 11.321, 12.489], [-0.943, 5.886, 12.512], [0.841, 6.214, 14.011], [1.317, 2.794, 13.994], [2.332, 8.262, 13.998], [-1.182, 7.629, 14.022], [-0.738, 4.121, 14.045], [0.316, 9.576, 14.049], [2.797, 4.811, 14.069], [-0.188, 0.789, 14.064], [-2.738, 5.545, 14.089], [2.589, 6.557, 15.751], [-0.457, 2.464, 15.761], [-2.478, 3.816, 15.769], [0.051, 11.307, 15.752], [1.056, 4.5, 15.749], [-0.944, 5.879, 15.73], [-2.976, 7.251, 15.768], [0.557, 7.896, 15.762], [-1.476, 9.273, 15.768], [2.328, 8.247, 17.478], [-0.708, 4.173, 17.479], [-2.73, 5.534, 17.464], [-0.193, 0.763, 17.472], [0.819, 6.206, 17.477], [-1.212, 7.561, 17.479], [1.318, 2.812, 17.475], [0.307, 9.609, 17.47], [2.837, 4.854, 17.473], [-2.477, 3.837, 19.19], [-0.96, 5.864, 19.205], [-2.981, 7.225, 19.19], [-0.449, 2.458, 19.194], [0.562, 7.917, 19.2], [-1.46, 9.279, 19.191], [1.061, 4.507, 19.197], [0.05, 11.32, 19.192], [2.589, 6.544, 19.196], [-2.746, 5.518, 20.94], [-1.211, 7.581, 20.901], [1.325, 2.805, 20.909], [-0.713, 4.147, 20.902], [0.311, 9.629, 20.908], [2.836, 4.841, 20.919], [0.817, 6.218, 20.917], [-0.188, 0.77, 20.92], [2.344, 8.253, 20.901]]}}, {"contact_face": "(100)", "contact_strains_percent": [-0.6, -4.7], "area_angstrom2": 74.5, "formula": "Ga64Ni104O96", "electron_barrier_eV": 0.96, "hole_barrier_eV": 3.22, "interface_energy_J_per_m2": 2.03, "k_mesh": [4, 4, 1], "largest_force_eV_per_angstrom": 0.091, "relaxation_settled": true, "thickest_mixed_layer_angstrom": 0.0, "contact_atoms": 104, "contact_atoms_over_3.6_angstrom_from_the_semiconductors": 78, "structure_from_the_learned_potential": {"lattice_angstrom": [[4.557, 6.128, 0.0], [-7.596, 6.128, 0.0], [-2.568, -1.887, 37.078]], "species": ["Ni", "Ni", "Ni", "Ni", "Ni", "Ni", "Ni", "Ni", "Ni", "Ni", "Ni", "Ni", "Ni", "Ni", "Ni", "Ni", "Ni", "Ni", "Ni", "Ni", "Ni", "Ni", "Ni", "Ni", "Ni", "Ni", "O", "O", "O", "O", "Ga", "Ga", "Ga", "Ga", "O", "O", "O", "O", "Ga", "Ga", "Ga", "Ga", "O", "O", "O", "O", "O", "O", "O", "O", "Ga", "Ga", "Ga", "Ga", "O", "O", "O", "O", "Ga", "Ga", "Ga", "Ga", "O", "O", "O", "O", "O", "O", "O", "O", "Ga", "Ga", "Ga", "Ga", "O", "O", "O", "O", "Ga", "Ga", "Ga", "Ga", "O", "O", "O", "O", "O", "O", "O", "O", "Ga", "Ga", "Ga", "Ga", "O", "O", "O", "O", "Ga", "Ga", "Ga", "Ga", "O", "O", "O", "O", "O", "O", "O", "O", "Ga", "Ga", "Ga", "Ga", "O", "O", "O", "O", "Ga", "Ga", "Ga", "Ga", "O", "O", "O", "O", "O", "O", "O", "O", "Ga", "Ga", "Ga", "Ga", "O", "O", "O", "O", "Ga", "Ga", "Ga", "Ga", "O", "O", "O", "O", "O", "O", "O", "O", "Ga", "Ga", "Ga", "Ga", "O", "O", "O", "O", "Ga", "Ga", "Ga", "Ga", "O", "O", "O", "O", "O", "O", "O", "O", "Ga", "Ga", "Ga", "Ga", "O", "O", "O", "O", "Ga", "Ga", "Ga", "Ga", "O", "O", "O", "O", "Ni", "Ni", "Ni", "Ni", "Ni", "Ni", "Ni", "Ni", "Ni", "Ni", "Ni", "Ni", "Ni", "Ni", "Ni", "Ni", "Ni", "Ni", "Ni", "Ni", "Ni", "Ni", "Ni", "Ni", "Ni", "Ni", "Ni", "Ni", "Ni", "Ni", "Ni", "Ni", "Ni", "Ni", "Ni", "Ni", "Ni", "Ni", "Ni", "Ni", "Ni", "Ni", "Ni", "Ni", "Ni", "Ni", "Ni", "Ni", "Ni", "Ni", "Ni", "Ni", "Ni", "Ni", "Ni", "Ni", "Ni", "Ni", "Ni", "Ni", "Ni", "Ni", "Ni", "Ni", "Ni", "Ni", "Ni", "Ni", "Ni", "Ni", "Ni", "Ni", "Ni", "Ni", "Ni", "Ni", "Ni", "Ni"], "cartesian_positions_angstrom": [[-4.43, 10.262, -14.122], [-3.02, 8.368, -14.12], [-2.419, 11.706, -14.106], [-1.01, 9.804, -14.102], [-0.234, 4.639, -14.092], [1.792, 6.052, -14.098], [1.203, 2.719, -14.086], [0.378, 7.891, -14.079], [-3.598, 5.107, -14.073], [-4.994, 6.973, -14.069], [-2.172, 3.208, -14.052], [-1.611, 6.512, -14.059], [-0.774, 1.315, -14.057], [-2.725, 10.018, -12.471], [-3.865, 3.4, -12.438], [1.457, 4.39, -12.397], [-3.319, 6.815, -12.37], [-0.475, 3.051, -12.346], [0.074, 6.265, -12.342], [-6.64, 7.233, -12.318], [3.455, 5.656, -12.302], [2.193, 7.677, -12.216], [-1.305, 8.21, -12.216], [-4.688, 8.691, -12.206], [-5.364, 5.188, -12.153], [-2.042, 4.844, -12.08], [-6.067, 6.31, -10.752], [2.996, 6.508, -10.733], [-2.95, 6.097, -10.714], [0.029, 6.205, -10.55], [1.454, 3.459, -10.256], [-3.027, 9.58, -10.261], [0.021, 9.56, -10.235], [-1.549, 3.388, -10.192], [-1.518, 8.443, -10.069], [-4.554, 8.477, -10.057], [0.008, 2.406, -9.742], [1.492, 8.523, -9.723], [-4.545, 6.584, -9.503], [-0.012, 0.508, -9.473], [-1.497, 6.555, -9.455], [1.509, 6.612, -9.417], [-3.048, 10.845, -8.895], [-4.587, 4.703, -8.854], [1.564, 4.689, -8.832], [-1.529, 4.67, -8.78], [-3.046, 6.763, -8.157], [-6.071, 6.755, -8.136], [3.046, 6.746, -8.094], [-0.012, 6.738, -8.057], [-1.513, 10.977, -7.43], [-3.031, 4.832, -7.41], [3.031, 4.831, -7.424], [-0.009, 4.835, -7.394], [-1.52, 9.054, -7.201], [-4.554, 9.043, -7.189], [-0.001, 2.941, -7.063], [-3.041, 2.943, -7.056], [-3.035, 8.082, -6.808], [-6.075, 8.082, -6.799], [-1.521, 1.954, -6.777], [-0.006, 8.091, -6.777], [-3.034, 11.304, -6.288], [-4.558, 5.211, -6.278], [1.524, 5.199, -6.268], [-1.53, 5.237, -6.255], [-0.008, 7.61, -5.024], [-1.518, 1.459, -5.023], [-3.038, 7.624, -5.045], [-6.07, 7.602, -5.038], [-3.038, 10.878, -4.484], [-4.557, 4.751, -4.484], [1.519, 4.751, -4.484], [-1.519, 4.751, -4.484], [0.0, 3.757, -4.196], [-4.557, 9.885, -4.196], [-3.038, 3.757, -4.196], [-1.519, 9.885, -4.196], [0.0, 1.848, -3.866], [-4.557, 7.976, -3.866], [1.519, 7.976, -3.866], [-1.519, 7.976, -3.866], [-3.038, 12.213, -3.178], [-4.557, 6.085, -3.178], [1.519, 6.085, -3.178], [-1.519, 6.085, -3.178], [0.0, 8.141, -2.462], [-1.519, 2.013, -2.462], [-3.038, 8.141, -2.462], [-6.076, 8.141, -2.462], [0.0, 6.251, -1.775], [3.038, 6.251, -1.775], [-3.038, 6.251, -1.775], [-6.076, 6.251, -1.775], [0.0, 4.341, -1.445], [3.038, 4.341, -1.445], [-3.038, 4.341, -1.445], [-1.519, 10.469, -1.445], [0.0, 9.476, -1.156], [-1.519, 3.348, -1.156], [-3.038, 9.476, -1.156], [1.519, 3.348, -1.156], [0.0, 0.476, -0.616], [-4.557, 6.604, -0.616], [1.519, 6.604, -0.616], [-1.519, 6.604, -0.616], [0.0, 9.008, 0.616], [-1.519, 2.88, 0.616], [-3.038, 9.008, 0.616], [1.519, 2.88, 0.616], [0.0, 0.008, 1.156], [-4.557, 6.136, 1.156], [1.519, 6.136, 1.156], [-1.519, 6.136, 1.156], [0.0, 5.143, 1.445], [3.038, 5.143, 1.445], [-3.038, 5.143, 1.445], [-6.076, 5.143, 1.445], [0.0, 3.233, 1.775], [-4.557, 9.361, 1.775], [-3.038, 3.233, 1.775], [-1.519, 9.361, 1.775], [0.0, 1.343, 2.462], [-4.557, 7.471, 2.462], [1.519, 7.471, 2.462], [-1.519, 7.471, 2.462], [0.0, 9.527, 3.178], [-1.519, 3.399, 3.178], [-3.038, 9.527, 3.178], [1.519, 3.399, 3.178], [0.0, 7.636, 3.866], [-1.519, 1.509, 3.866], [-3.038, 7.636, 3.866], [-6.076, 7.636, 3.866], [0.0, 5.727, 4.196], [3.038, 5.727, 4.196], [-3.038, 5.727, 4.196], [-6.076, 5.727, 4.196], [-4.557, 4.734, 4.484], [-1.519, 4.734, 4.484], [-3.038, 10.861, 4.484], [1.519, 4.734, 4.484], [-0.006, 1.883, 5.038], [-4.558, 8.027, 5.023], [1.519, 7.989, 5.045], [-1.511, 8.003, 5.024], [-4.547, 4.248, 6.255], [-1.519, 4.275, 6.279], [-3.044, 10.414, 6.268], [1.514, 4.309, 6.288], [-1.512, 7.521, 6.777], [-4.554, 7.53, 6.777], [-0.0, 1.403, 6.799], [1.517, 7.53, 6.807], [-6.074, 6.542, 7.059], [-3.034, 6.54, 7.055], [3.036, 6.569, 7.186], [0.002, 6.557, 7.198], [-1.511, 10.777, 7.393], [3.044, 4.652, 7.424], [-3.046, 4.652, 7.41], [-0.007, 4.635, 7.43], [-1.507, 8.874, 8.056], [-4.566, 8.867, 8.092], [-0.008, 2.73, 8.135], [-3.03, 2.721, 8.155], [-4.548, 4.813, 8.781], [-3.084, 10.923, 8.831], [-1.489, 4.78, 8.855], [1.528, 4.766, 8.894], [-3.03, 9.002, 9.417], [-0.023, 9.056, 9.455], [1.529, 2.848, 9.471], [-1.534, 2.899, 9.504], [-3.013, 7.091, 9.72], [-6.084, 7.078, 9.732], [3.035, 7.133, 10.057], [-0.001, 7.167, 10.064], [-4.528, 6.099, 10.189], [-1.541, 6.056, 10.232], [1.508, 6.032, 10.26], [-2.97, 12.155, 10.253], [-1.549, 9.406, 10.55], [-3.126, 3.381, 10.715], [-4.516, 9.101, 10.733], [-0.009, 3.17, 10.754], [-4.036, 4.638, 12.082], [-0.709, 4.291, 12.156], [3.172, 6.915, 12.205], [-3.706, 7.927, 12.208], [-0.207, 7.393, 12.216], [2.626, 3.82, 12.302], [0.568, 2.246, 12.316], [-1.589, 9.34, 12.34], [-5.6, 6.429, 12.348], [-2.752, 2.668, 12.369], [-2.973, 11.217, 12.396], [-2.208, 6.078, 12.437], [1.211, 5.586, 12.471], [-5.301, 8.164, 14.057], [0.093, 9.095, 14.059], [-3.902, 6.272, 14.053], [-1.081, 2.507, 14.07], [-2.477, 4.373, 14.074], [-1.897, 7.716, 14.079], [0.318, 0.633, 14.088], [-5.841, 4.84, 14.093], [-3.309, 9.555, 14.098], [-0.506, 5.805, 14.104], [0.902, 3.901, 14.108], [1.503, 7.239, 14.12], [2.913, 5.345, 14.124], [-1.601, 9.339, 15.865], [-0.207, 7.453, 15.875], [1.196, 5.562, 15.874], [2.602, 3.676, 15.872], [-3.598, 7.912, 15.865], [-2.202, 6.035, 15.855], [-0.79, 4.151, 15.873], [0.618, 2.262, 15.872], [-5.577, 6.509, 15.865], [-4.17, 4.624, 15.863], [-2.77, 2.746, 15.871], [3.191, 6.989, 15.888], [-2.999, 11.222, 15.872], [-1.899, 7.682, 17.644], [-0.499, 5.8, 17.648], [0.906, 3.912, 17.653], [-5.284, 8.156, 17.652], [-3.883, 6.271, 17.65], [-2.483, 4.389, 17.653], [-1.078, 2.506, 17.657], [0.325, 0.616, 17.653], [-5.867, 4.86, 17.647], [0.09, 9.102, 17.649], [1.49, 7.215, 17.649], [2.894, 5.328, 17.647], [-3.298, 9.567, 17.646], [-2.187, 6.039, 19.434], [-0.788, 4.154, 19.433], [0.616, 2.265, 19.431], [-5.575, 6.506, 19.43], [-4.176, 4.619, 19.429], [-2.776, 2.734, 19.432], [3.184, 6.978, 19.425], [-3.008, 11.215, 19.422], [-1.603, 9.332, 19.426], [-0.203, 7.45, 19.428], [1.198, 5.565, 19.427], [2.604, 3.681, 19.426], [-3.587, 7.921, 19.431], [-2.485, 4.381, 21.213], [-1.086, 2.498, 21.207], [0.319, 0.604, 21.19], [-5.873, 4.848, 21.208], [0.085, 9.097, 21.215], [1.492, 7.212, 21.213], [2.892, 5.332, 21.207], [-3.295, 9.57, 21.205], [-1.883, 7.686, 21.224], [-0.488, 5.809, 21.214], [0.908, 3.917, 21.206], [-5.28, 8.159, 21.205], [-3.878, 6.268, 21.204]]}, "structure_relaxed_in_r2scan": {"lattice_angstrom": [[4.557, 6.128, 0.0], [-7.596, 6.128, 0.0], [-2.558, -1.867, 37.204]], "species": ["Ni", "Ni", "Ni", "Ni", "Ni", "Ni", "Ni", "Ni", "Ni", "Ni", "Ni", "Ni", "Ni", "Ni", "Ni", "Ni", "Ni", "Ni", "Ni", "Ni", "Ni", "Ni", "Ni", "Ni", "Ni", "Ni", "O", "O", "O", "O", "Ga", "Ga", "Ga", "Ga", "O", "O", "O", "O", "Ga", "Ga", "Ga", "Ga", "O", "O", "O", "O", "O", "O", "O", "O", "Ga", "Ga", "Ga", "Ga", "O", "O", "O", "O", "Ga", "Ga", "Ga", "Ga", "O", "O", "O", "O", "O", "O", "O", "O", "Ga", "Ga", "Ga", "Ga", "O", "O", "O", "O", "Ga", "Ga", "Ga", "Ga", "O", "O", "O", "O", "O", "O", "O", "O", "Ga", "Ga", "Ga", "Ga", "O", "O", "O", "O", "Ga", "Ga", "Ga", "Ga", "O", "O", "O", "O", "O", "O", "O", "O", "Ga", "Ga", "Ga", "Ga", "O", "O", "O", "O", "Ga", "Ga", "Ga", "Ga", "O", "O", "O", "O", "O", "O", "O", "O", "Ga", "Ga", "Ga", "Ga", "O", "O", "O", "O", "Ga", "Ga", "Ga", "Ga", "O", "O", "O", "O", "O", "O", "O", "O", "Ga", "Ga", "Ga", "Ga", "O", "O", "O", "O", "Ga", "Ga", "Ga", "Ga", "O", "O", "O", "O", "O", "O", "O", "O", "Ga", "Ga", "Ga", "Ga", "O", "O", "O", "O", "Ga", "Ga", "Ga", "Ga", "O", "O", "O", "O", "Ni", "Ni", "Ni", "Ni", "Ni", "Ni", "Ni", "Ni", "Ni", "Ni", "Ni", "Ni", "Ni", "Ni", "Ni", "Ni", "Ni", "Ni", "Ni", "Ni", "Ni", "Ni", "Ni", "Ni", "Ni", "Ni", "Ni", "Ni", "Ni", "Ni", "Ni", "Ni", "Ni", "Ni", "Ni", "Ni", "Ni", "Ni", "Ni", "Ni", "Ni", "Ni", "Ni", "Ni", "Ni", "Ni", "Ni", "Ni", "Ni", "Ni", "Ni", "Ni", "Ni", "Ni", "Ni", "Ni", "Ni", "Ni", "Ni", "Ni", "Ni", "Ni", "Ni", "Ni", "Ni", "Ni", "Ni", "Ni", "Ni", "Ni", "Ni", "Ni", "Ni", "Ni", "Ni", "Ni", "Ni", "Ni"], "cartesian_positions_angstrom": [[-4.434, 10.247, -14.173], [-3.018, 8.357, -14.177], [-2.427, 11.7, -14.143], [-1.015, 9.788, -14.153], [-0.233, 4.636, -14.15], [1.789, 6.036, -14.134], [1.192, 2.702, -14.135], [0.387, 7.883, -14.116], [-3.611, 5.1, -14.122], [-4.995, 6.97, -14.112], [-2.175, 3.209, -14.099], [-1.607, 6.507, -14.103], [-0.782, 1.304, -14.098], [-2.719, 10.006, -12.546], [-3.869, 3.408, -12.474], [1.459, 4.365, -12.468], [-3.311, 6.797, -12.414], [-0.489, 3.053, -12.395], [0.09, 6.241, -12.377], [-6.664, 7.235, -12.331], [3.464, 5.642, -12.31], [2.169, 7.673, -12.226], [-1.299, 8.221, -12.19], [-4.679, 8.692, -12.23], [-5.356, 5.188, -12.185], [-2.037, 4.833, -12.11], [-6.06, 6.314, -10.72], [2.998, 6.511, -10.701], [-2.951, 6.134, -10.685], [0.012, 6.281, -10.556], [1.462, 3.457, -10.272], [-3.031, 9.608, -10.29], [0.032, 9.565, -10.236], [-1.528, 3.38, -10.181], [-1.525, 8.471, -10.031], [-4.546, 8.483, -10.05], [0.024, 2.403, -9.72], [1.504, 8.531, -9.705], [-4.534, 6.593, -9.512], [-0.004, 0.509, -9.478], [-1.504, 6.582, -9.452], [1.508, 6.62, -9.428], [-3.052, 10.85, -8.874], [-4.573, 4.709, -8.832], [1.548, 4.7, -8.828], [-1.518, 4.681, -8.772], [-3.045, 6.77, -8.13], [-6.064, 6.762, -8.116], [3.045, 6.752, -8.075], [-0.01, 6.751, -8.045], [-1.513, 10.993, -7.44], [-3.031, 4.849, -7.417], [3.032, 4.849, -7.435], [-0.006, 4.85, -7.406], [-1.52, 9.074, -7.16], [-4.555, 9.063, -7.158], [-0.001, 2.957, -7.038], [-3.038, 2.96, -7.033], [-3.036, 8.098, -6.808], [-6.076, 8.094, -6.803], [-1.52, 1.965, -6.781], [-0.003, 8.105, -6.779], [-3.034, 11.306, -6.276], [-4.559, 5.212, -6.265], [1.525, 5.2, -6.259], [-1.528, 5.236, -6.245], [-0.006, 7.626, -5.015], [-1.519, 1.478, -5.014], [-3.038, 7.64, -5.035], [-6.071, 7.621, -5.029], [-3.038, 10.878, -4.484], [-4.557, 4.751, -4.484], [1.519, 4.751, -4.484], [-1.519, 4.751, -4.484], [0.0, 3.757, -4.196], [-4.557, 9.885, -4.196], [-3.038, 3.757, -4.196], [-1.519, 9.885, -4.196], [0.0, 1.848, -3.866], [-4.557, 7.976, -3.866], [1.519, 7.976, -3.866], [-1.519, 7.976, -3.866], [-3.038, 12.213, -3.178], [-4.557, 6.085, -3.178], [1.519, 6.085, -3.178], [-1.519, 6.085, -3.178], [0.0, 8.141, -2.462], [-1.519, 2.013, -2.462], [-3.038, 8.141, -2.462], [-6.076, 8.141, -2.462], [0.0, 6.251, -1.775], [3.038, 6.251, -1.775], [-3.038, 6.251, -1.775], [-6.076, 6.251, -1.775], [0.0, 4.341, -1.445], [3.038, 4.341, -1.445], [-3.038, 4.341, -1.445], [-1.519, 10.469, -1.445], [0.0, 9.476, -1.156], [-1.519, 3.348, -1.156], [-3.038, 9.476, -1.156], [1.519, 3.348, -1.156], [0.0, 0.476, -0.616], [-4.557, 6.604, -0.616], [1.519, 6.604, -0.616], [-1.519, 6.604, -0.616], [0.0, 9.008, 0.616], [-1.519, 2.88, 0.616], [-3.038, 9.008, 0.616], [1.519, 2.88, 0.616], [0.0, 0.008, 1.156], [-4.557, 6.136, 1.156], [1.519, 6.136, 1.156], [-1.519, 6.136, 1.156], [0.0, 5.143, 1.445], [3.038, 5.143, 1.445], [-3.038, 5.143, 1.445], [-6.076, 5.143, 1.445], [0.0, 3.233, 1.775], [-4.557, 9.361, 1.775], [-3.038, 3.233, 1.775], [-1.519, 9.361, 1.775], [0.0, 1.343, 2.462], [-4.557, 7.471, 2.462], [1.519, 7.471, 2.462], [-1.519, 7.471, 2.462], [0.0, 9.527, 3.178], [-1.519, 3.399, 3.178], [-3.038, 9.527, 3.178], [1.519, 3.399, 3.178], [0.0, 7.636, 3.866], [-1.519, 1.509, 3.866], [-3.038, 7.636, 3.866], [-6.076, 7.636, 3.866], [0.0, 5.727, 4.196], [3.038, 5.727, 4.196], [-3.038, 5.727, 4.196], [-6.076, 5.727, 4.196], [-4.557, 4.734, 4.484], [-1.519, 4.734, 4.484], [-3.038, 10.861, 4.484], [1.519, 4.734, 4.484], [-0.006, 1.86, 5.03], [-4.558, 8.005, 5.015], [1.519, 7.97, 5.036], [-1.513, 7.985, 5.015], [-4.548, 4.248, 6.245], [-1.52, 4.272, 6.263], [-3.044, 10.413, 6.26], [1.515, 4.307, 6.275], [-1.516, 7.504, 6.779], [-4.557, 7.516, 6.781], [-0.001, 1.39, 6.804], [1.517, 7.512, 6.809], [-6.076, 6.525, 7.04], [-3.039, 6.521, 7.032], [3.036, 6.547, 7.158], [0.001, 6.535, 7.158], [-1.512, 10.76, 7.408], [3.043, 4.633, 7.438], [-3.045, 4.633, 7.42], [-0.008, 4.616, 7.438], [-1.509, 8.856, 8.045], [-4.564, 8.856, 8.076], [-0.012, 2.721, 8.116], [-3.031, 2.709, 8.135], [-4.559, 4.8, 8.775], [-3.066, 10.911, 8.83], [-1.504, 4.772, 8.833], [1.53, 4.761, 8.874], [-3.028, 8.99, 9.43], [-0.017, 9.026, 9.454], [1.522, 2.844, 9.479], [-1.542, 2.887, 9.514], [-3.024, 7.078, 9.709], [-6.102, 7.077, 9.722], [3.027, 7.124, 10.051], [0.005, 7.136, 10.032], [-4.55, 6.101, 10.185], [-1.552, 6.043, 10.237], [1.512, 6.001, 10.292], [-2.981, 12.151, 10.276], [-1.532, 9.326, 10.56], [-3.128, 3.345, 10.688], [-4.517, 9.097, 10.703], [-0.019, 3.165, 10.72], [-4.04, 4.638, 12.11], [-0.72, 4.283, 12.188], [3.163, 6.906, 12.234], [-3.69, 7.923, 12.225], [-0.218, 7.377, 12.191], [2.611, 3.825, 12.315], [0.586, 2.234, 12.328], [-1.61, 9.354, 12.379], [-5.592, 6.417, 12.396], [-2.763, 2.673, 12.412], [-2.979, 11.23, 12.468], [-2.208, 6.062, 12.473], [1.202, 5.591, 12.545], [-5.296, 8.163, 14.097], [0.09, 9.088, 14.101], [-3.902, 6.259, 14.096], [-1.078, 2.495, 14.109], [-2.464, 4.367, 14.12], [-1.906, 7.712, 14.116], [0.328, 0.628, 14.148], [-5.842, 4.829, 14.148], [-3.309, 9.559, 14.133], [-0.503, 5.808, 14.152], [0.907, 3.895, 14.14], [1.501, 7.239, 14.175], [2.914, 5.348, 14.174], [-1.597, 9.335, 15.916], [-0.201, 7.452, 15.923], [1.2, 5.561, 15.924], [2.604, 3.674, 15.921], [-3.591, 7.911, 15.91], [-2.198, 6.035, 15.898], [-0.787, 4.15, 15.917], [0.624, 2.264, 15.92], [-5.574, 6.51, 15.912], [-4.167, 4.621, 15.919], [-2.767, 2.746, 15.923], [3.195, 6.993, 15.939], [-3.0, 11.218, 15.927], [-1.894, 7.685, 17.699], [-0.494, 5.802, 17.705], [0.912, 3.914, 17.708], [-5.279, 8.158, 17.707], [-3.879, 6.271, 17.709], [-2.475, 4.392, 17.711], [-1.072, 2.511, 17.713], [0.329, 0.619, 17.712], [-5.863, 4.862, 17.703], [0.094, 9.103, 17.706], [1.494, 7.216, 17.709], [2.9, 5.33, 17.701], [-3.295, 9.566, 17.702], [-2.182, 6.043, 19.502], [-0.782, 4.161, 19.5], [0.619, 2.269, 19.501], [-5.57, 6.511, 19.492], [-4.17, 4.624, 19.495], [-2.771, 2.737, 19.498], [3.19, 6.98, 19.49], [-3.004, 11.217, 19.488], [-1.601, 9.336, 19.49], [-0.197, 7.456, 19.492], [1.202, 5.569, 19.495], [2.607, 3.685, 19.494], [-3.582, 7.925, 19.496], [-2.479, 4.393, 21.285], [-1.078, 2.507, 21.278], [0.324, 0.606, 21.265], [-5.866, 4.855, 21.278], [0.092, 9.106, 21.282], [1.498, 7.217, 21.292], [2.895, 5.336, 21.283], [-3.289, 9.577, 21.283], [-1.878, 7.693, 21.304], [-0.486, 5.816, 21.292], [0.914, 3.925, 21.28], [-5.277, 8.166, 21.278], [-3.874, 6.276, 21.279]]}}, {"contact_face": "(111)", "contact_strains_percent": [0.2, -5.4], "area_angstrom2": 74.5, "formula": "Ga64Ni105O96", "electron_barrier_eV": 1.1, "hole_barrier_eV": 3.09, "interface_energy_J_per_m2": 1.86, "k_mesh": [4, 2, 1], "largest_force_eV_per_angstrom": 0.04, "relaxation_settled": true, "thickest_mixed_layer_angstrom": 0.0, "contact_atoms": 105, "contact_atoms_over_3.6_angstrom_from_the_semiconductors": 75, "structure_from_the_learned_potential": {"lattice_angstrom": [[-1.519, 6.128, 0.0], [-12.153, 0.0, 0.0], [-5.768, 1.84, 36.874]], "species": ["Ni", "Ni", "Ni", "Ni", "Ni", "Ni", "Ni", "Ni", "Ni", "Ni", "Ni", "Ni", "Ni", "Ni", "Ni", "Ni", "Ni", "Ni", "Ni", "Ni", "Ni", "Ni", "Ni", "Ni", "Ni", "Ni", "Ni", "Ni", "Ni", "Ni", "O", "O", "O", "O", "Ga", "Ga", "Ga", "Ga", "O", "O", "O", "O", "Ga", "Ga", "Ga", "Ga", "O", "O", "O", "O", "O", "O", "O", "O", "Ga", "Ga", "Ga", "Ga", "O", "O", "O", "O", "Ga", "Ga", "Ga", "Ga", "O", "O", "O", "O", "O", "O", "O", "O", "Ga", "Ga", "Ga", "Ga", "O", "O", "O", "O", "Ga", "Ga", "Ga", "Ga", "O", "O", "O", "O", "O", "O", "O", "O", "Ga", "Ga", "Ga", "Ga", "O", "O", "O", "O", "Ga", "Ga", "Ga", "Ga", "O", "O", "O", "O", "O", "O", "O", "O", "Ga", "Ga", "Ga", "Ga", "O", "O", "O", "O", "Ga", "Ga", "Ga", "Ga", "O", "O", "O", "O", "O", "O", "O", "O", "Ga", "Ga", "Ga", "Ga", "O", "O", "O", "O", "Ga", "Ga", "Ga", "Ga", "O", "O", "O", "O", "O", "O", "O", "O", "Ga", "Ga", "Ga", "Ga", "O", "O", "O", "O", "Ga", "Ga", "Ga", "Ga", "O", "O", "O", "O", "O", "O", "O", "O", "Ga", "Ga", "Ga", "Ga", "O", "O", "O", "O", "Ga", "Ga", "Ga", "Ga", "O", "O", "O", "O", "Ni", "Ni", "Ni", "Ni", "Ni", "Ni", "Ni", "Ni", "Ni", "Ni", "Ni", "Ni", "Ni", "Ni", "Ni", "Ni", "Ni", "Ni", "Ni", "Ni", "Ni", "Ni", "Ni", "Ni", "Ni", "Ni", "Ni", "Ni", "Ni", "Ni", "Ni", "Ni", "Ni", "Ni", "Ni", "Ni", "Ni", "Ni", "Ni", "Ni", "Ni", "Ni", "Ni", "Ni", "Ni", "Ni", "Ni", "Ni", "Ni", "Ni", "Ni", "Ni", "Ni", "Ni", "Ni", "Ni", "Ni", "Ni", "Ni", "Ni", "Ni", "Ni", "Ni", "Ni", "Ni", "Ni", "Ni", "Ni", "Ni", "Ni", "Ni", "Ni", "Ni", "Ni", "Ni"], "cartesian_positions_angstrom": [[-12.385, 3.567, -14.49], [-1.347, 1.504, -14.458], [-2.691, 3.58, -14.481], [-11.085, 1.496, -14.423], [-7.527, 3.531, -14.387], [-9.94, 3.557, -14.403], [-3.754, 1.503, -14.392], [-6.194, 1.492, -14.36], [-8.842, 5.582, -14.37], [-5.123, 3.572, -14.388], [-6.395, 5.586, -14.366], [-8.662, 1.485, -14.373], [-3.965, 5.57, -14.274], [-1.526, 5.55, -14.26], [-11.254, 5.549, -14.259], [-1.475, 3.028, -12.58], [-11.209, 2.995, -12.513], [-3.892, 2.981, -12.493], [-12.35, 0.954, -12.427], [-7.618, 4.899, -12.398], [-8.774, 2.891, -12.383], [-2.544, 0.942, -12.384], [-7.445, 0.87, -12.384], [-4.971, 0.886, -12.371], [-6.315, 2.894, -12.361], [-9.958, 0.905, -12.37], [-5.253, 4.963, -12.074], [-9.985, 4.933, -12.053], [-2.781, 4.952, -12.004], [-12.468, 4.939, -11.966], [-1.495, 0.275, -10.805], [-10.629, 0.213, -10.708], [-4.514, 0.106, -10.717], [-7.66, 0.09, -10.701], [-7.593, 3.39, -10.256], [-1.52, 3.416, -10.23], [-4.555, 3.398, -10.226], [-10.634, 3.402, -10.205], [-6.076, 2.337, -9.838], [-3.036, 2.381, -9.784], [-9.108, 2.379, -9.788], [-12.156, 2.394, -9.765], [-6.082, 0.442, -9.469], [-3.041, 0.5, -9.436], [-12.148, 0.517, -9.425], [-9.115, 0.487, -9.422], [-7.588, 4.689, -8.877], [-1.53, 4.737, -8.857], [-4.542, 4.715, -8.859], [-10.646, 4.705, -8.821], [-1.524, 0.63, -8.112], [-4.566, 0.613, -8.109], [-7.584, 0.611, -8.103], [-10.631, 0.631, -8.091], [-3.038, 4.837, -7.422], [-6.074, 4.836, -7.418], [-12.155, 4.842, -7.41], [-9.12, 4.833, -7.411], [-6.073, 2.936, -7.122], [-3.042, 2.94, -7.095], [-9.111, 2.938, -7.095], [-12.157, 2.946, -7.08], [-4.559, 1.953, -6.789], [-7.59, 1.956, -6.79], [-1.522, 1.962, -6.781], [-10.635, 1.968, -6.774], [-1.524, 5.215, -6.272], [-10.634, 5.215, -6.266], [-7.594, 5.2, -6.278], [-4.557, 5.21, -6.275], [-10.634, 1.472, -5.023], [-7.593, 1.476, -5.031], [-4.559, 1.473, -5.031], [-1.521, 1.47, -5.027], [-1.519, 4.751, -4.484], [-10.634, 4.751, -4.484], [-7.596, 4.751, -4.484], [-4.557, 4.751, -4.484], [-12.153, 3.757, -4.196], [-9.115, 3.757, -4.196], [-6.076, 3.757, -4.196], [-3.038, 3.757, -4.196], [-12.153, 1.848, -3.866], [-9.115, 1.848, -3.866], [-6.076, 1.848, -3.866], [-3.038, 1.848, -3.866], [-1.519, 6.085, -3.178], [-10.634, 6.085, -3.178], [-7.596, 6.085, -3.178], [-4.557, 6.085, -3.178], [-10.634, 2.013, -2.462], [-7.596, 2.013, -2.462], [-4.557, 2.013, -2.462], [-1.519, 2.013, -2.462], [-10.634, 0.123, -1.775], [-7.596, 0.123, -1.775], [-4.557, 0.123, -1.775], [-1.519, 0.123, -1.775], [-12.153, 4.341, -1.445], [-9.115, 4.341, -1.445], [-6.076, 4.341, -1.445], [-3.038, 4.341, -1.445], [-10.634, 3.348, -1.156], [-7.596, 3.348, -1.156], [-4.557, 3.348, -1.156], [-1.519, 3.348, -1.156], [-12.153, 0.476, -0.616], [-9.115, 0.476, -0.616], [-6.076, 0.476, -0.616], [-3.038, 0.476, -0.616], [-10.634, 2.88, 0.616], [-7.596, 2.88, 0.616], [-4.557, 2.88, 0.616], [-1.519, 2.88, 0.616], [-12.153, 0.008, 1.156], [-9.115, 0.008, 1.156], [-6.076, 0.008, 1.156], [-3.038, 0.008, 1.156], [-12.153, 5.143, 1.445], [-9.115, 5.143, 1.445], [-6.076, 5.143, 1.445], [-3.038, 5.143, 1.445], [-12.153, 3.233, 1.775], [-9.115, 3.233, 1.775], [-6.076, 3.233, 1.775], [-3.038, 3.233, 1.775], [-12.153, 1.343, 2.462], [-9.115, 1.343, 2.462], [-6.076, 1.343, 2.462], [-3.038, 1.343, 2.462], [-10.634, 3.399, 3.178], [-7.596, 3.399, 3.178], [-4.557, 3.399, 3.178], [-1.519, 3.399, 3.178], [-10.634, 1.509, 3.866], [-7.596, 1.509, 3.866], [-4.557, 1.509, 3.866], [-1.519, 1.509, 3.866], [-12.153, 5.727, 4.196], [-9.115, 5.727, 4.196], [-6.076, 5.727, 4.196], [-3.038, 5.727, 4.196], [-10.634, 4.734, 4.484], [-7.596, 4.734, 4.484], [-4.557, 4.734, 4.484], [-1.519, 4.734, 4.484], [-12.153, 1.886, 5.024], [-9.113, 1.888, 5.028], [-6.075, 1.885, 5.03], [-3.04, 1.881, 5.031], [-10.63, 4.271, 6.273], [-7.597, 4.276, 6.276], [-4.559, 4.285, 6.278], [-1.52, 4.27, 6.266], [-12.151, 1.388, 6.774], [-9.11, 1.394, 6.782], [-3.042, 1.399, 6.789], [-6.073, 1.403, 6.788], [-10.628, 0.41, 7.08], [-1.522, 0.417, 7.092], [-7.591, 0.416, 7.093], [-4.56, 0.418, 7.117], [-3.034, 4.65, 7.412], [-12.152, 4.642, 7.41], [-6.08, 4.647, 7.419], [-9.116, 4.647, 7.423], [-12.155, 2.725, 8.089], [-3.049, 2.744, 8.101], [-6.069, 2.743, 8.107], [-9.111, 2.726, 8.114], [-1.508, 4.779, 8.823], [-7.612, 4.766, 8.863], [-10.623, 4.745, 8.859], [-4.565, 4.794, 8.876], [-1.52, 2.869, 9.421], [-10.641, 2.839, 9.425], [-7.592, 2.855, 9.436], [-4.552, 2.911, 9.468], [-10.63, 0.962, 9.762], [-7.598, 0.974, 9.779], [-1.524, 0.977, 9.785], [-4.556, 1.016, 9.828], [-1.518, 6.085, 10.203], [-7.596, 6.089, 10.225], [-10.632, 6.07, 10.229], [-4.559, 6.094, 10.253], [-2.974, 3.266, 10.702], [-12.158, 3.146, 10.705], [-6.116, 3.243, 10.718], [-9.14, 3.075, 10.813], [-11.822, 4.541, 11.967], [-9.355, 4.53, 12.004], [-2.153, 4.55, 12.054], [-6.886, 4.521, 12.076], [-5.646, 2.467, 12.368], [-4.303, 0.46, 12.366], [-0.66, 2.449, 12.366], [-1.845, 0.465, 12.38], [-3.174, 2.484, 12.382], [-8.068, 2.408, 12.382], [-4.52, 4.583, 12.394], [-10.416, 2.397, 12.42], [-6.725, 0.371, 12.497], [-11.562, 0.361, 12.508], [-9.142, 0.326, 12.58], [-10.61, 3.938, 14.254], [-13.037, 3.938, 14.256], [-8.173, 3.918, 14.271], [-4.423, 1.867, 14.361], [-5.743, 3.899, 14.364], [-1.957, 1.874, 14.372], [-3.296, 3.904, 14.368], [-2.197, 5.931, 14.403], [-7.014, 5.915, 14.397], [-6.864, 1.855, 14.394], [-4.61, 5.955, 14.39], [-11.685, 1.864, 14.419], [-9.27, 1.854, 14.458], [-9.447, 5.907, 14.486], [-11.906, 5.921, 14.492], [-13.149, 5.292, 16.424], [-11.832, 3.275, 16.373], [-10.51, 1.221, 16.457], [-3.417, 5.295, 16.408], [-2.097, 3.257, 16.389], [-0.783, 1.217, 16.418], [-5.835, 5.292, 16.405], [-4.53, 3.248, 16.405], [-3.212, 1.215, 16.402], [-8.256, 5.284, 16.422], [-6.97, 3.255, 16.388], [-5.644, 1.209, 16.408], [-10.704, 5.29, 16.447], [-9.404, 3.276, 16.385], [-8.076, 1.213, 16.448], [-2.22, 4.641, 18.436], [-0.904, 2.605, 18.435], [-11.744, 0.561, 18.451], [-4.644, 4.639, 18.425], [-3.331, 2.595, 18.438], [-2.014, 0.559, 18.439], [-7.073, 4.639, 18.417], [-5.76, 2.59, 18.433], [-4.442, 0.556, 18.432], [-9.509, 4.645, 18.437], [-8.194, 2.601, 18.438], [-6.879, 0.556, 18.441], [-11.946, 4.644, 18.443], [-10.628, 2.611, 18.441], [-9.316, 0.562, 18.461], [-3.451, 3.983, 20.455], [-2.137, 1.943, 20.484], [-2.335, 6.033, 20.467], [-5.878, 3.979, 20.418], [-4.554, 1.925, 20.498], [-4.757, 6.036, 20.45], [-8.312, 3.988, 20.43], [-6.984, 1.925, 20.488], [-7.203, 6.038, 20.43], [-10.743, 3.992, 20.469], [-9.418, 1.946, 20.486], [-9.651, 6.044, 20.457], [-13.175, 3.985, 20.473], [-11.857, 1.952, 20.47], [-12.071, 6.036, 20.474]]}, "structure_relaxed_in_r2scan": {"lattice_angstrom": [[-1.519, 6.128, 0.0], [-12.153, 0.0, 0.0], [-5.722, 1.66, 37.016]], "species": ["Ni", "Ni", "Ni", "Ni", "Ni", "Ni", "Ni", "Ni", "Ni", "Ni", "Ni", "Ni", "Ni", "Ni", "Ni", "Ni", "Ni", "Ni", "Ni", "Ni", "Ni", "Ni", "Ni", "Ni", "Ni", "Ni", "Ni", "Ni", "Ni", "Ni", "O", "O", "O", "O", "Ga", "Ga", "Ga", "Ga", "O", "O", "O", "O", "Ga", "Ga", "Ga", "Ga", "O", "O", "O", "O", "O", "O", "O", "O", "Ga", "Ga", "Ga", "Ga", "O", "O", "O", "O", "Ga", "Ga", "Ga", "Ga", "O", "O", "O", "O", "O", "O", "O", "O", "Ga", "Ga", "Ga", "Ga", "O", "O", "O", "O", "Ga", "Ga", "Ga", "Ga", "O", "O", "O", "O", "O", "O", "O", "O", "Ga", "Ga", "Ga", "Ga", "O", "O", "O", "O", "Ga", "Ga", "Ga", "Ga", "O", "O", "O", "O", "O", "O", "O", "O", "Ga", "Ga", "Ga", "Ga", "O", "O", "O", "O", "Ga", "Ga", "Ga", "Ga", "O", "O", "O", "O", "O", "O", "O", "O", "Ga", "Ga", "Ga", "Ga", "O", "O", "O", "O", "Ga", "Ga", "Ga", "Ga", "O", "O", "O", "O", "O", "O", "O", "O", "Ga", "Ga", "Ga", "Ga", "O", "O", "O", "O", "Ga", "Ga", "Ga", "Ga", "O", "O", "O", "O", "O", "O", "O", "O", "Ga", "Ga", "Ga", "Ga", "O", "O", "O", "O", "Ga", "Ga", "Ga", "Ga", "O", "O", "O", "O", "Ni", "Ni", "Ni", "Ni", "Ni", "Ni", "Ni", "Ni", "Ni", "Ni", "Ni", "Ni", "Ni", "Ni", "Ni", "Ni", "Ni", "Ni", "Ni", "Ni", "Ni", "Ni", "Ni", "Ni", "Ni", "Ni", "Ni", "Ni", "Ni", "Ni", "Ni", "Ni", "Ni", "Ni", "Ni", "Ni", "Ni", "Ni", "Ni", "Ni", "Ni", "Ni", "Ni", "Ni", "Ni", "Ni", "Ni", "Ni", "Ni", "Ni", "Ni", "Ni", "Ni", "Ni", "Ni", "Ni", "Ni", "Ni", "Ni", "Ni", "Ni", "Ni", "Ni", "Ni", "Ni", "Ni", "Ni", "Ni", "Ni", "Ni", "Ni", "Ni", "Ni", "Ni", "Ni"], "cartesian_positions_angstrom": [[-12.398, 3.682, -14.518], [-1.36, 1.62, -14.483], [-2.695, 3.69, -14.516], [-11.089, 1.614, -14.438], [-7.533, 3.649, -14.467], [-9.959, 3.67, -14.468], [-3.766, 1.613, -14.432], [-6.208, 1.608, -14.422], [-8.848, 5.694, -14.43], [-5.119, 3.678, -14.467], [-6.408, 5.698, -14.431], [-8.66, 1.604, -14.425], [-3.98, 5.688, -14.354], [-1.542, 5.676, -14.363], [-11.262, 5.677, -14.323], [-1.48, 3.105, -12.592], [-11.196, 3.086, -12.547], [-3.911, 3.07, -12.539], [-12.347, 1.024, -12.447], [-7.627, 5.002, -12.456], [-8.763, 3.001, -12.455], [-2.548, 1.013, -12.407], [-7.444, 0.953, -12.417], [-4.971, 0.966, -12.407], [-6.326, 2.999, -12.45], [-9.954, 0.994, -12.372], [-5.274, 5.044, -12.125], [-9.976, 5.022, -12.095], [-2.794, 5.04, -12.115], [-12.469, 5.033, -12.076], [-1.485, 0.303, -10.772], [-10.63, 0.233, -10.675], [-4.512, 0.151, -10.7], [-7.66, 0.136, -10.681], [-7.591, 3.357, -10.264], [-1.524, 3.419, -10.236], [-4.567, 3.38, -10.239], [-10.627, 3.4, -10.217], [-6.075, 2.343, -9.771], [-3.037, 2.4, -9.748], [-9.115, 2.392, -9.733], [-12.157, 2.419, -9.737], [-6.081, 0.442, -9.481], [-3.036, 0.513, -9.44], [-12.146, 0.536, -9.431], [-9.116, 0.498, -9.42], [-7.585, 4.689, -8.873], [-1.529, 4.744, -8.851], [-4.543, 4.719, -8.859], [-10.643, 4.71, -8.816], [-1.523, 0.634, -8.098], [-4.559, 0.613, -8.094], [-7.585, 0.611, -8.084], [-10.636, 0.635, -8.071], [-3.039, 4.844, -7.436], [-6.072, 4.842, -7.434], [-12.155, 4.851, -7.422], [-9.117, 4.839, -7.425], [-6.072, 2.948, -7.078], [-3.042, 2.951, -7.064], [-9.109, 2.95, -7.056], [-12.158, 2.958, -7.053], [-4.558, 1.956, -6.793], [-7.589, 1.96, -6.791], [-1.522, 1.969, -6.784], [-10.635, 1.977, -6.776], [-1.525, 5.206, -6.265], [-10.633, 5.208, -6.259], [-7.592, 5.194, -6.271], [-4.556, 5.203, -6.269], [-10.634, 1.486, -5.015], [-7.593, 1.487, -5.021], [-4.558, 1.486, -5.022], [-1.52, 1.485, -5.019], [-1.519, 4.751, -4.484], [-10.634, 4.751, -4.484], [-7.596, 4.751, -4.484], [-4.557, 4.751, -4.484], [-12.153, 3.757, -4.196], [-9.115, 3.757, -4.196], [-6.076, 3.757, -4.196], [-3.038, 3.757, -4.196], [-12.153, 1.848, -3.866], [-9.115, 1.848, -3.866], [-6.076, 1.848, -3.866], [-3.038, 1.848, -3.866], [-1.519, 6.085, -3.178], [-10.634, 6.085, -3.178], [-7.596, 6.085, -3.178], [-4.557, 6.085, -3.178], [-10.634, 2.013, -2.462], [-7.596, 2.013, -2.462], [-4.557, 2.013, -2.462], [-1.519, 2.013, -2.462], [-10.634, 0.123, -1.775], [-7.596, 0.123, -1.775], [-4.557, 0.123, -1.775], [-1.519, 0.123, -1.775], [-12.153, 4.341, -1.445], [-9.115, 4.341, -1.445], [-6.076, 4.341, -1.445], [-3.038, 4.341, -1.445], [-10.634, 3.348, -1.156], [-7.596, 3.348, -1.156], [-4.557, 3.348, -1.156], [-1.519, 3.348, -1.156], [-12.153, 0.476, -0.616], [-9.115, 0.476, -0.616], [-6.076, 0.476, -0.616], [-3.038, 0.476, -0.616], [-10.634, 2.88, 0.616], [-7.596, 2.88, 0.616], [-4.557, 2.88, 0.616], [-1.519, 2.88, 0.616], [-12.153, 0.008, 1.156], [-9.115, 0.008, 1.156], [-6.076, 0.008, 1.156], [-3.038, 0.008, 1.156], [-12.153, 5.143, 1.445], [-9.115, 5.143, 1.445], [-6.076, 5.143, 1.445], [-3.038, 5.143, 1.445], [-12.153, 3.233, 1.775], [-9.115, 3.233, 1.775], [-6.076, 3.233, 1.775], [-3.038, 3.233, 1.775], [-12.153, 1.343, 2.462], [-9.115, 1.343, 2.462], [-6.076, 1.343, 2.462], [-3.038, 1.343, 2.462], [-10.634, 3.399, 3.178], [-7.596, 3.399, 3.178], [-4.557, 3.399, 3.178], [-1.519, 3.399, 3.178], [-10.634, 1.509, 3.866], [-7.596, 1.509, 3.866], [-4.557, 1.509, 3.866], [-1.519, 1.509, 3.866], [-12.153, 5.727, 4.196], [-9.115, 5.727, 4.196], [-6.076, 5.727, 4.196], [-3.038, 5.727, 4.196], [-10.634, 4.734, 4.484], [-7.596, 4.734, 4.484], [-4.557, 4.734, 4.484], [-1.519, 4.734, 4.484], [-12.153, 1.872, 5.015], [-9.114, 1.874, 5.019], [-6.076, 1.872, 5.022], [-3.041, 1.871, 5.021], [-10.628, 4.284, 6.266], [-7.598, 4.287, 6.27], [-4.561, 4.296, 6.273], [-1.52, 4.282, 6.259], [-12.153, 1.387, 6.778], [-9.112, 1.397, 6.786], [-3.045, 1.405, 6.794], [-6.076, 1.41, 6.796], [-10.63, 0.407, 7.052], [-1.525, 0.414, 7.059], [-7.593, 0.415, 7.064], [-4.563, 0.416, 7.082], [-3.036, 4.653, 7.427], [-12.152, 4.642, 7.422], [-6.081, 4.651, 7.436], [-9.115, 4.65, 7.437], [-12.152, 2.73, 8.074], [-3.05, 2.753, 8.087], [-6.075, 2.752, 8.097], [-9.112, 2.732, 8.1], [-1.509, 4.785, 8.817], [-7.611, 4.777, 8.86], [-10.625, 4.751, 8.851], [-4.569, 4.808, 8.874], [-1.519, 2.87, 9.423], [-10.643, 2.833, 9.433], [-7.599, 2.855, 9.442], [-4.553, 2.927, 9.485], [-10.63, 0.949, 9.739], [-7.599, 0.969, 9.753], [-1.521, 0.976, 9.741], [-4.56, 1.026, 9.781], [-1.525, 6.095, 10.219], [-7.589, 6.115, 10.242], [-10.63, 6.076, 10.239], [-4.563, 6.134, 10.269], [-2.973, 3.238, 10.683], [-12.158, 3.141, 10.678], [-6.126, 3.223, 10.701], [-9.153, 3.071, 10.776], [-11.841, 4.484, 12.067], [-9.361, 4.477, 12.107], [-2.181, 4.493, 12.094], [-6.881, 4.471, 12.123], [-5.664, 2.424, 12.413], [-4.312, 0.392, 12.456], [-0.683, 2.395, 12.377], [-1.872, 0.389, 12.461], [-3.194, 2.436, 12.422], [-8.089, 2.375, 12.41], [-4.53, 4.518, 12.455], [-10.442, 2.365, 12.446], [-6.726, 0.318, 12.545], [-11.594, 0.302, 12.552], [-9.157, 0.281, 12.597], [-10.614, 3.851, 14.357], [-13.047, 3.85, 14.321], [-8.176, 3.839, 14.351], [-4.429, 1.789, 14.427], [-5.748, 3.829, 14.431], [-1.976, 1.795, 14.428], [-3.309, 3.833, 14.43], [-2.197, 5.857, 14.474], [-7.037, 5.848, 14.473], [-6.87, 1.785, 14.434], [-4.622, 5.877, 14.471], [-11.699, 1.784, 14.439], [-9.277, 1.779, 14.484], [-9.461, 5.836, 14.524], [-11.911, 5.845, 14.525], [-13.142, 5.216, 16.487], [-11.832, 3.191, 16.438], [-10.512, 1.145, 16.493], [-3.417, 5.22, 16.483], [-2.1, 3.184, 16.451], [-0.787, 1.145, 16.478], [-5.838, 5.219, 16.487], [-4.53, 3.177, 16.472], [-3.214, 1.143, 16.477], [-8.26, 5.211, 16.493], [-6.963, 3.182, 16.457], [-5.645, 1.14, 16.478], [-10.701, 5.211, 16.502], [-9.396, 3.191, 16.459], [-8.075, 1.143, 16.493], [-2.206, 4.576, 18.51], [-0.889, 2.536, 18.502], [-11.727, 0.49, 18.5], [-4.631, 4.577, 18.519], [-3.316, 2.532, 18.513], [-1.999, 0.491, 18.51], [-7.061, 4.576, 18.513], [-5.746, 2.53, 18.508], [-4.428, 0.49, 18.506], [-9.495, 4.578, 18.519], [-8.18, 2.534, 18.508], [-6.863, 0.489, 18.5], [-11.93, 4.577, 18.514], [-10.613, 2.538, 18.507], [-9.297, 0.491, 18.506], [-3.418, 3.92, 20.541], [-2.105, 1.882, 20.565], [-2.307, 5.973, 20.537], [-5.846, 3.92, 20.525], [-4.527, 1.875, 20.575], [-4.735, 5.978, 20.534], [-8.283, 3.923, 20.526], [-6.963, 1.875, 20.554], [-7.177, 5.982, 20.519], [-10.713, 3.925, 20.541], [-9.396, 1.884, 20.558], [-9.617, 5.982, 20.528], [-13.144, 3.922, 20.543], [-11.828, 1.889, 20.544], [-12.039, 5.974, 20.532]]}}], "notes_on_the_results": {"notes": ["the valence edge is the highest level on the k-mesh, without spin–orbit coupling, so the gap and the hole barrier may be a little over this method's converged values", "the learned potential has no spin; in r²SCAN the moments were started parallel, and some may have turned over; no other start was tried, though another order may lie lower, and the real crystal may be antiferromagnetic or nonmagnetic"]}, "run_times": ["structure search with the learned potential PET-MAD, 7 runs (188 to 265 atoms): 1,314 to 1,656 s each on 16 vCPUs (AMD EPYC).", "r²SCAN relaxation, 2 runs (192 to 256 atoms): 1,589 to 5,461 s each on 16 vCPUs (Intel Xeon).", "r²SCAN single point (256 atoms): 16,445 s on 60 vCPUs (Intel Xeon).", "r²SCAN single point, 3 runs (192 to 265 atoms): 573 to 1,223 s each on 60 vCPUs (Intel Xeon).", "r²SCAN relaxation, 2 runs (264 to 265 atoms): 1,298 to 1,423 s each on 60 vCPUs (Intel Xeon).", "r²SCAN relaxation of the bulk contact, strained and unstrained, in the DFT code, 4 runs (1 atoms): 101 to 160 s each on 4 vCPUs (AMD EPYC, Intel Xeon)."]}